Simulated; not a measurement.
{"material": "Be on Cd₂SeTe(001)", "family": "semiconductors under one contact", "design": {"semiconductor": "Cd2SeTe", "face": "(001)", "contact": "Be"}, "name": "Be on Cd₂SeTe(001)", "semiconductor": "Cd2SeTe", "semiconductor_face": "(001)", "contact": "Be", "contact_structure": "hcp", "contact_space_group": "P6_3/mmc", "spin": "none, so any magnetic order is left out", "terminating_element": null, "segregated_element": null, "method": "Periodic cells of alternating semiconductor and contact, each with two interfaces and its own orientation of the contact, which takes the strain. The learned potential PET-MAD chose each cell's endings and arrangement. Our DFT code then relaxed all but the semiconductor's middle in r²SCAN (PAW, 480 eV). A barrier joins r²SCAN's Fermi level to the bulk's HSE06 band edges through the electrostatic potential in that middle, with spin–orbit coupling in the valence edge. It and the interface energy are means of the cell's two interfaces. The interface energy is against the bulk semiconductor and the strained contact, whose strain energy is the learned potential's, at the chemical potentials given, which are in the middle of any range that is left free, and against the pure element for any added atoms. That with no reservoir has each cell at the potentials that favour it least, of those that the two crystals allow with the difference between the two mixed elements held as given. A relaxation has settled once its forces are under 0.12 eV/Å and the next step promises under 0.03 eV, or once they are under 0.35 eV/Å and two steps have gained under 0.03 eV.", "check_against_measurements": {"summary": "The calculated electron barriers were compared with 84 published values, for cleanly laid metals and a few silicides on 16 semiconductors, and their difference between two semiconductors under one contact was 0.42 eV off (root mean square), or 0.38 eV without two partly finished cases. Diamond, SiC, GaN and ZnO were then set aside, as their barriers had been 0.6 to 1.2 eV off in separate checks of changing the contact, and on the other eleven it was 0.30 eV off, against 0.58 eV for predicting none, with barriers that were 0.16 eV too low on average, and nearly 0.4 eV on ZnS, ZnTe and CdTe. The difference between two contacts on one III–V crystal was worse than predicting none, and so was that between two nitrides or other such compounds on Si or Ge. On Ge, counting a later comparison, six of the seven contacts that were calculated under 0.35 eV measure 0.49 to 0.60. The ordered alloys, InAs, GaSb, AlSb, AlP, BP, BAs, BeTe, CdSe, the polar faces of CdS, compound contacts on any of these but Si and Ge, hole barriers, interface energies and the effect of changing the face are unchecked.", "properties": {"electron barrier": {"bar": "missed, with an error in a change of 0.42 eV, against a bar of 0.40 and 1.50 for predicting no change, once two partly finished cases are counted", "least_change_taken_as_resolved": "0.45 eV"}}, "failed": {"a barrier's change between two contacts on one III–V crystal": "an error in a change of 0.22 eV, against a bar of 0.40 and 0.17 for predicting no change", "a barrier's change between two nitrides or other such compounds on Si or Ge": "an error in a change of 0.36 eV, against a bar of 0.40 and 0.26 for predicting no change"}}, "notes": ["every interface is clean and at 0 K; the search lets the outer 3 to 4 Å of each crystal mix, which for a reactive metal can take up most or all of the contact, as that may be only 11 Å thick", "the search is short and can miss the lowest arrangement, and the barriers have no image lowering or band bending", "the k-mesh is shifted to leave out the zone's centre, so states at a band's very edge aren't sampled; a negative barrier means that the Fermi level lies in the band, and its size is rough", "VASP supplied the band edges' small steps from the k-mesh to the true extrema, and the spin–orbit shift", "the two mixed elements' chemical potentials differ as the energies of formation of CdSe and CdTe do, or as nearly as the contact allows", "Cd₂SeTe is an ordered crystal, which stands for the alloy with equal parts", "a parent compound's calculated gap is 0.2 to 0.4 eV too narrow, so this crystal's is probably narrower than the real alloy's"], "caution": "Some of these results are doubtful; see the notes after them.", "electron_barrier_eV": -0.05, "hole_barrier_eV": 1.14, "hse06_band_gap_eV": 1.1, "interface_energy_J_per_m2": 1.57, "interface_energy_with_no_reservoir_J_per_m2": 1.79, "values_are": "means over the cells", "cells_without_a_result": 0, "barrier_standard_error_eV": 0.08, "barrier_standard_error_is": "from these cells' scatter", "chemical_potentials_against_the_elements_eV": {"Cd": -0.55, "Se": -0.95, "Te": -0.55, "Be": 0.0}, "cells": [{"contact_face": "(10-10)", "contact_strains_percent": [4.8, -0.1], "area_angstrom2": 101.3, "formula": "Be151Cd45Se26Te26", "electron_barrier_eV": -0.2, "hole_barrier_eV": 1.29, "interface_energy_J_per_m2": 1.63, "rough_electron_barriers_at_the_semiconductors_upper_and_lower_faces_from_the_field_in_its_middle_eV": [-0.36, -0.03], "k_mesh": [4, 4, 1], "largest_force_eV_per_angstrom": 0.117, "relaxation_settled": true, "thickest_mixed_layer_angstrom": 0.0, "contact_atoms": 151, "contact_atoms_over_3.6_angstrom_from_the_semiconductors": 107, "structure_from_the_learned_potential": {"lattice_angstrom": [[-9.0, 4.501, 0.0], [-4.5, -9.002, 0.0], [1.757, -2.85, 43.694]], "species": ["Be", "Be", "Be", "Be", "Be", "Be", "Be", "Be", "Be", "Be", "Be", "Be", "Be", "Be", "Be", "Be", "Be", "Be", "Be", "Be", "Be", "Be", "Be", "Be", "Be", "Be", "Be", "Be", "Be", "Be", "Be", "Be", "Be", "Be", "Be", "Be", "Be", "Be", "Be", "Be", "Be", "Be", "Be", "Be", "Be", "Be", "Be", "Be", "Se", "Se", "Se", "Se", "Se", "Cd", "Cd", "Cd", "Cd", "Cd", "Te", "Te", "Te", "Te", "Te", "Cd", "Cd", "Cd", "Cd", "Cd", "Se", "Se", "Se", "Se", "Se", "Cd", "Cd", "Cd", "Cd", "Cd", "Te", "Te", "Te", "Te", "Te", "Cd", "Cd", "Cd", "Cd", "Cd", "Se", "Se", "Se", "Se", "Se", "Cd", "Cd", "Cd", "Cd", "Cd", "Te", "Te", "Te", "Te", "Te", "Cd", "Cd", "Cd", "Cd", "Cd", "Se", "Se", "Se", "Se", "Se", "Cd", "Cd", "Cd", "Cd", "Cd", "Te", "Te", "Te", "Te", "Te", "Cd", "Cd", "Cd", "Cd", "Cd", "Se", "Se", "Se", "Se", "Se", "Cd", "Cd", "Cd", "Cd", "Cd", "Te", "Te", "Te", "Te", "Te", "Se", "Te", "Be", "Be", "Be", "Be", "Be", "Be", "Be", "Be", "Be", "Be", "Be", "Be", "Be", "Be", "Be", "Be", "Be", "Be", "Be", "Be", "Be", "Be", "Be", "Be", "Be", "Be", "Be", "Be", "Be", "Be", "Be", "Be", "Be", "Be", "Be", "Be", "Be", "Be", "Be", "Be", "Be", "Be", "Be", "Be", "Be", "Be", "Be", "Be", "Be", "Be", "Be", "Be", "Be", "Be", "Be", "Be", "Be", "Be", "Be", "Be", "Be", "Be", "Be", "Be", "Be", "Be", "Be", "Be", "Be", "Be", "Be", "Be", "Be", "Be", "Be", "Be", "Be", "Be", "Be", "Be", "Be", "Be", "Be", "Be", "Be", "Be", "Be", "Be", "Be", "Be", "Be", "Be", "Be", "Be", "Be", "Be", "Be", "Be", "Be", "Be", "Be", "Be", "Be"], "cartesian_positions_angstrom": [[-12.386, -2.615, -18.563], [-10.135, -1.879, -18.567], [-2.22, -2.985, -18.573], [-6.802, 2.99, -18.57], [-9.009, 2.254, -18.563], [-5.608, -7.838, -18.563], [-3.373, 0.418, -18.576], [-7.914, -1.159, -18.564], [-4.454, -3.702, -18.561], [-5.646, -0.413, -18.574], [-9.067, -5.296, -18.563], [-6.759, -4.498, -18.477], [-5.127, 1.65, -18.04], [-3.886, -1.645, -18.038], [-7.313, -6.539, -17.99], [-6.202, -2.458, -17.991], [-8.485, -3.224, -17.918], [-5.031, -5.771, -17.918], [-7.322, 0.918, -17.904], [-2.798, -5.039, -17.898], [-1.695, -0.912, -17.905], [-10.72, -3.956, -17.898], [-9.559, 0.183, -17.889], [-12.958, -4.676, -17.888], [-11.261, -2.249, -16.678], [-4.509, 0.003, -16.702], [-2.258, 0.814, -16.669], [-6.765, -0.811, -16.671], [-10.121, 1.893, -16.625], [-7.902, 2.611, -16.624], [-3.347, -3.302, -16.633], [-10.176, -5.697, -16.637], [-9.013, -1.547, -16.604], [-4.511, -7.45, -16.599], [-8.021, -4.922, -16.562], [-5.5, -4.076, -16.559], [-5.031, -1.997, -16.204], [-8.492, -6.996, -16.204], [-6.206, -6.174, -16.073], [-7.313, -2.821, -16.079], [-2.812, -1.226, -15.941], [-6.207, 1.228, -15.938], [-11.852, -4.285, -15.92], [-8.414, 0.552, -15.919], [-10.671, -0.213, -15.922], [-0.608, -0.55, -15.923], [-9.699, -3.586, -15.909], [-3.824, -5.411, -15.906], [-6.762, -4.496, -14.66], [-7.229, 0.563, -14.044], [-1.785, -0.561, -14.047], [-10.796, -4.238, -14.012], [-2.72, -4.749, -14.011], [-6.754, -1.708, -12.801], [-6.732, -7.299, -12.794], [-6.81, 2.648, -12.519], [-2.177, -2.643, -12.513], [-11.244, -2.239, -12.423], [-8.919, -6.766, -11.098], [-4.577, -2.227, -11.096], [-4.619, -6.778, -10.977], [-8.873, -2.216, -10.977], [-8.995, 2.255, -10.804], [-8.934, -4.522, -9.326], [-4.574, -4.47, -9.326], [-4.504, 0.005, -9.328], [-4.538, -8.957, -9.171], [-8.968, -0.037, -9.173], [-11.207, -4.498, -7.849], [-11.3, -0.002, -7.85], [-6.754, -4.501, -7.8], [-6.698, -0.003, -7.79], [-2.309, 0.002, -7.79], [-6.75, 2.25, -6.324], [-11.251, -2.25, -6.324], [-6.75, -6.751, -6.324], [-6.75, -2.25, -6.324], [-2.25, -2.25, -6.324], [-4.5, 2.25, -4.631], [-9.0, -2.25, -4.631], [-4.5, -6.751, -4.631], [-4.5, -2.25, -4.631], [-9.0, 2.25, -4.631], [-9.0, -4.501, -2.94], [-9.0, 0.0, -2.94], [-4.5, -4.501, -2.94], [-4.5, 0.0, -2.94], [0.0, 0.0, -2.94], [-11.251, -4.501, -1.47], [-11.251, 0.0, -1.47], [-6.75, -4.501, -1.47], [-6.75, 0.0, -1.47], [-2.25, 0.0, -1.47], [-6.75, 2.25, 0.0], [-11.251, -2.25, 0.0], [-6.75, -6.751, 0.0], [-6.75, -2.25, 0.0], [-2.25, -2.25, 0.0], [-4.5, 2.25, 1.693], [-9.0, -2.25, 1.693], [-4.5, -6.751, 1.693], [-4.5, -2.25, 1.693], [-9.0, 2.25, 1.693], [-9.0, -4.501, 3.384], [-9.0, 0.0, 3.384], [-4.5, -4.501, 3.384], [-4.5, 0.0, 3.384], [0.0, 0.0, 3.384], [-11.251, -4.501, 4.854], [-11.251, 0.0, 4.854], [-6.75, -4.501, 4.854], [-6.75, 0.0, 4.854], [-2.25, 0.0, 4.854], [-6.75, 2.25, 6.324], [-11.251, -2.25, 6.324], [-6.75, -6.751, 6.324], [-6.75, -2.25, 6.324], [-2.25, -2.25, 6.324], [-4.496, 2.217, 8.043], [-8.982, -2.275, 8.039], [-4.519, -6.744, 8.035], [-4.51, -2.209, 8.044], [-8.997, 2.234, 8.037], [-4.587, -4.47, 9.67], [-0.114, -0.007, 9.675], [-8.952, -4.536, 9.691], [-8.864, -0.023, 9.696], [-4.497, 0.008, 9.769], [-11.242, -0.002, 11.016], [-11.28, -4.467, 11.076], [-2.268, -0.03, 11.306], [-6.764, -4.553, 11.302], [-6.701, -0.009, 11.329], [-11.282, -2.212, 12.449], [-6.808, 2.37, 12.593], [-2.211, -2.4, 12.626], [-6.525, -6.777, 12.782], [-6.775, -2.349, 12.848], [-9.204, -1.658, 14.286], [-4.328, -3.175, 14.425], [-9.01, 2.383, 14.427], [-9.207, -5.433, 14.49], [-4.246, -7.045, 14.507], [-2.729, 0.358, 15.124], [-6.188, -0.042, 15.181], [-8.733, 0.343, 15.767], [-0.601, -0.089, 15.788], [-4.11, -1.286, 15.925], [-4.143, -5.114, 15.958], [-9.278, -3.338, 15.966], [-7.842, -6.617, 16.054], [-5.662, 2.036, 16.133], [-8.345, 2.799, 17.314], [-3.897, -3.202, 17.32], [-9.501, -1.334, 17.337], [-2.698, 0.82, 17.351], [-7.289, -0.571, 17.352], [-6.116, -4.007, 17.384], [-4.944, -7.301, 17.407], [-5.052, 0.186, 17.402], [-11.732, -2.077, 17.402], [-1.635, -2.426, 17.456], [-8.348, -4.737, 17.45], [-10.656, -5.413, 17.505], [-11.205, -0.022, 17.875], [-7.801, -2.68, 17.905], [-6.707, -6.063, 17.945], [-12.314, -4.136, 17.966], [-8.962, 0.718, 17.958], [-5.584, -1.935, 17.97], [-8.939, -6.786, 17.984], [-10.054, -3.39, 17.986], [-0.974, -0.396, 17.995], [-3.382, -1.197, 18.012], [-6.71, 1.555, 18.03], [-4.415, -5.252, 18.028], [-6.148, -0.218, 19.261], [-3.848, -6.975, 19.315], [-6.124, -7.725, 19.309], [-9.456, 2.418, 19.306], [-3.874, 0.526, 19.318], [-10.605, -1.692, 19.314], [-8.375, -0.985, 19.31], [-7.227, -4.35, 19.322], [-2.784, -2.871, 19.333], [-4.996, -3.581, 19.338], [-9.49, -5.099, 19.346], [-7.273, 3.189, 19.386], [-11.16, -3.763, 19.916], [-13.441, -4.512, 19.919], [-7.804, -6.42, 19.916], [-2.183, -0.8, 19.862], [-10.044, 0.36, 19.874], [-5.576, 1.851, 19.917], [-4.463, -1.536, 19.92], [-3.307, -4.909, 19.898], [-7.818, 1.099, 19.905], [-6.692, -2.291, 19.914], [-5.558, -5.666, 19.887], [-8.916, -3.031, 19.888], [-10.613, -5.46, 21.29], [-8.378, 2.784, 21.268], [-2.75, 0.892, 21.248], [-1.62, -2.464, 21.265], [-9.496, -1.344, 21.248], [-5.021, 0.153, 21.258], [-3.882, -3.228, 21.272], [-11.743, -2.087, 21.273], [-7.247, -0.592, 21.236], [-6.139, -3.981, 21.264], [-4.993, -7.34, 21.283], [-8.371, -4.728, 21.262], [-12.304, -4.146, 21.848], [-1.056, -0.399, 21.84], [-8.933, -6.79, 21.846], [-3.327, -1.167, 21.819], [-11.172, -0.024, 21.808], [-6.691, 1.476, 21.855], [-5.57, -1.916, 21.857], [-4.437, -5.288, 21.842], [-8.933, 0.721, 21.849], [-7.806, -2.658, 21.845], [-6.69, -6.049, 21.85], [-10.054, -3.402, 21.85], [-7.244, 3.168, 23.204], [-9.482, 2.423, 23.188], [-3.898, 0.512, 23.181], [-2.753, -2.849, 23.198], [-10.599, -1.702, 23.182], [-6.149, -0.223, 23.181], [-5.021, -3.616, 23.192], [-3.862, -6.966, 23.222], [-8.359, -0.969, 23.184], [-7.261, -4.361, 23.192], [-6.143, -7.732, 23.219], [-9.498, -5.098, 23.196], [-13.438, -4.517, 23.783], [-2.187, -0.78, 23.722], [-5.566, 1.84, 23.792], [-4.465, -1.55, 23.776], [-3.313, -4.915, 23.726], [-7.812, 1.104, 23.797], [-6.691, -2.296, 23.799], [-5.564, -5.676, 23.779], [-10.037, 0.36, 23.772], [-8.933, -3.03, 23.79], [-7.821, -6.43, 23.807], [-11.176, -3.764, 23.804]]}, "structure_relaxed_in_r2scan": {"lattice_angstrom": [[-9.0, 4.501, 0.0], [-4.5, -9.002, 0.0], [1.754, -2.851, 43.704]], "species": ["Be", "Be", "Be", "Be", "Be", "Be", "Be", "Be", "Be", "Be", "Be", "Be", "Be", "Be", "Be", "Be", "Be", "Be", "Be", "Be", "Be", "Be", "Be", "Be", "Be", "Be", "Be", "Be", "Be", "Be", "Be", "Be", "Be", "Be", "Be", "Be", "Be", "Be", "Be", "Be", "Be", "Be", "Be", "Be", "Be", "Be", "Be", "Be", "Se", "Se", "Se", "Se", "Se", "Cd", "Cd", "Cd", "Cd", "Cd", "Te", "Te", "Te", "Te", "Te", "Cd", "Cd", "Cd", "Cd", "Cd", "Se", "Se", "Se", "Se", "Se", "Cd", "Cd", "Cd", "Cd", "Cd", "Te", "Te", "Te", "Te", "Te", "Cd", "Cd", "Cd", "Cd", "Cd", "Se", "Se", "Se", "Se", "Se", "Cd", "Cd", "Cd", "Cd", "Cd", "Te", "Te", "Te", "Te", "Te", "Cd", "Cd", "Cd", "Cd", "Cd", "Se", "Se", "Se", "Se", "Se", "Cd", "Cd", "Cd", "Cd", "Cd", "Te", "Te", "Te", "Te", "Te", "Cd", "Cd", "Cd", "Cd", "Cd", "Se", "Se", "Se", "Se", "Se", "Cd", "Cd", "Cd", "Cd", "Cd", "Te", "Te", "Te", "Te", "Te", "Se", "Te", "Be", "Be", "Be", "Be", "Be", "Be", "Be", "Be", "Be", "Be", "Be", "Be", "Be", "Be", "Be", "Be", "Be", "Be", "Be", "Be", "Be", "Be", "Be", "Be", "Be", "Be", "Be", "Be", "Be", "Be", "Be", "Be", "Be", "Be", "Be", "Be", "Be", "Be", "Be", "Be", "Be", "Be", "Be", "Be", "Be", "Be", "Be", "Be", "Be", "Be", "Be", "Be", "Be", "Be", "Be", "Be", "Be", "Be", "Be", "Be", "Be", "Be", "Be", "Be", "Be", "Be", "Be", "Be", "Be", "Be", "Be", "Be", "Be", "Be", "Be", "Be", "Be", "Be", "Be", "Be", "Be", "Be", "Be", "Be", "Be", "Be", "Be", "Be", "Be", "Be", "Be", "Be", "Be", "Be", "Be", "Be", "Be", "Be", "Be", "Be", "Be", "Be", "Be"], "cartesian_positions_angstrom": [[-12.375, -2.613, -18.553], [-10.14, -1.883, -18.553], [-2.219, -2.984, -18.556], [-6.796, 2.992, -18.557], [-9.011, 2.256, -18.552], [-5.602, -7.841, -18.547], [-3.373, 0.42, -18.557], [-7.914, -1.155, -18.544], [-4.458, -3.7, -18.547], [-5.648, -0.418, -18.552], [-9.059, -5.293, -18.555], [-6.76, -4.5, -18.475], [-5.134, 1.649, -18.042], [-3.878, -1.642, -18.028], [-7.299, -6.536, -17.999], [-6.222, -2.464, -17.996], [-8.482, -3.22, -17.917], [-5.027, -5.774, -17.916], [-7.335, 0.919, -17.898], [-2.793, -5.039, -17.887], [-1.683, -0.912, -17.905], [-10.722, -3.957, -17.884], [-9.567, 0.183, -17.878], [-12.952, -4.677, -17.879], [-11.261, -2.248, -16.686], [-4.51, 0.005, -16.705], [-2.268, 0.804, -16.677], [-6.755, -0.804, -16.671], [-10.11, 1.898, -16.635], [-7.903, 2.611, -16.63], [-3.35, -3.301, -16.655], [-10.172, -5.702, -16.659], [-9.017, -1.547, -16.608], [-4.493, -7.45, -16.609], [-8.0, -4.915, -16.567], [-5.521, -4.085, -16.553], [-5.031, -2.004, -16.233], [-8.49, -6.999, -16.234], [-6.193, -6.211, -16.083], [-7.326, -2.788, -16.07], [-2.816, -1.231, -15.961], [-6.206, 1.239, -15.962], [-11.838, -4.292, -15.924], [-8.417, 0.541, -15.947], [-10.675, -0.2, -15.93], [-0.599, -0.538, -15.945], [-9.689, -3.582, -15.933], [-3.829, -5.416, -15.932], [-6.768, -4.518, -14.64], [-7.255, 0.594, -14.035], [-1.768, -0.586, -14.038], [-10.769, -4.247, -13.991], [-2.738, -4.751, -13.996], [-6.774, -1.704, -12.839], [-6.731, -7.283, -12.836], [-6.815, 2.655, -12.494], [-2.183, -2.652, -12.496], [-11.246, -2.245, -12.415], [-8.909, -6.762, -11.064], [-4.594, -2.235, -11.07], [-4.628, -6.778, -10.943], [-8.869, -2.219, -10.939], [-9.001, 2.253, -10.75], [-8.932, -4.526, -9.32], [-4.574, -4.472, -9.323], [-4.503, 0.001, -9.338], [-4.542, -8.95, -9.16], [-8.964, -0.046, -9.159], [-11.203, -4.498, -7.816], [-11.304, -0.002, -7.817], [-6.752, -4.5, -7.766], [-6.688, -0.003, -7.76], [-2.317, 0.003, -7.76], [-6.75, 2.25, -6.324], [-11.251, -2.25, -6.324], [-6.75, -6.751, -6.324], [-6.75, -2.25, -6.324], [-2.25, -2.25, -6.324], [-4.5, 2.25, -4.631], [-9.0, -2.25, -4.631], [-4.5, -6.751, -4.631], [-4.5, -2.25, -4.631], [-9.0, 2.25, -4.631], [-9.0, -4.501, -2.94], [-9.0, 0.0, -2.94], [-4.5, -4.501, -2.94], [-4.5, 0.0, -2.94], [0.0, 0.0, -2.94], [-11.251, -4.501, -1.47], [-11.251, 0.0, -1.47], [-6.75, -4.501, -1.47], [-6.75, 0.0, -1.47], [-2.25, 0.0, -1.47], [-6.75, 2.25, 0.0], [-11.251, -2.25, 0.0], [-6.75, -6.751, 0.0], [-6.75, -2.25, 0.0], [-2.25, -2.25, 0.0], [-4.5, 2.25, 1.693], [-9.0, -2.25, 1.693], [-4.5, -6.751, 1.693], [-4.5, -2.25, 1.693], [-9.0, 2.25, 1.693], [-9.0, -4.501, 3.384], [-9.0, 0.0, 3.384], [-4.5, -4.501, 3.384], [-4.5, 0.0, 3.384], [0.0, 0.0, 3.384], [-11.251, -4.501, 4.854], [-11.251, 0.0, 4.854], [-6.75, -4.501, 4.854], [-6.75, 0.0, 4.854], [-2.25, 0.0, 4.854], [-6.75, 2.25, 6.324], [-11.251, -2.25, 6.324], [-6.75, -6.751, 6.324], [-6.75, -2.25, 6.324], [-2.25, -2.25, 6.324], [-4.494, 2.224, 8.023], [-8.985, -2.261, 8.022], [-4.512, -6.752, 8.015], [-4.504, -2.21, 8.023], [-8.999, 2.245, 8.022], [-4.556, -4.477, 9.673], [-0.117, -0.002, 9.705], [-8.95, -4.525, 9.697], [-8.868, -0.01, 9.714], [-4.48, 0.01, 9.774], [-11.231, 0.002, 11.028], [-11.277, -4.474, 11.057], [-2.271, -0.025, 11.308], [-6.741, -4.546, 11.24], [-6.69, 0.004, 11.292], [-11.254, -2.232, 12.463], [-6.732, 2.358, 12.63], [-2.232, -2.385, 12.663], [-6.606, -6.739, 12.834], [-6.768, -2.344, 12.809], [-9.153, -1.683, 14.28], [-4.342, -3.177, 14.462], [-8.985, 2.375, 14.446], [-9.14, -5.454, 14.431], [-4.259, -7.048, 14.501], [-2.708, 0.318, 15.114], [-6.148, -0.01, 15.164], [-8.652, 0.337, 15.784], [-0.593, -0.094, 15.794], [-4.096, -1.272, 15.938], [-4.17, -5.144, 15.993], [-9.263, -3.326, 15.991], [-7.859, -6.659, 16.051], [-5.575, 2.063, 16.125], [-8.367, 2.79, 17.295], [-3.919, -3.204, 17.318], [-9.511, -1.314, 17.359], [-2.71, 0.795, 17.37], [-7.303, -0.578, 17.378], [-6.121, -3.999, 17.388], [-4.947, -7.308, 17.419], [-5.024, 0.197, 17.412], [-11.729, -2.08, 17.41], [-1.666, -2.428, 17.543], [-8.347, -4.733, 17.441], [-10.655, -5.419, 17.49], [-11.229, -0.014, 17.885], [-7.808, -2.676, 17.883], [-6.687, -6.054, 17.901], [-12.316, -4.139, 17.957], [-8.952, 0.727, 17.932], [-5.613, -1.94, 17.97], [-8.925, -6.791, 17.955], [-10.054, -3.393, 17.954], [-0.973, -0.4, 17.986], [-3.404, -1.201, 18.008], [-6.74, 1.547, 17.968], [-4.434, -5.256, 18.021], [-6.15, -0.217, 19.254], [-3.857, -6.977, 19.324], [-6.118, -7.726, 19.303], [-9.434, 2.426, 19.309], [-3.887, 0.521, 19.321], [-10.614, -1.695, 19.321], [-8.39, -0.978, 19.311], [-7.232, -4.348, 19.312], [-2.829, -2.871, 19.372], [-5.013, -3.584, 19.335], [-9.492, -5.092, 19.345], [-7.27, 3.185, 19.358], [-11.17, -3.77, 19.892], [-13.424, -4.51, 19.894], [-7.809, -6.418, 19.888], [-2.185, -0.811, 19.836], [-10.072, 0.365, 19.839], [-5.579, 1.851, 19.878], [-4.493, -1.541, 19.911], [-3.316, -4.91, 19.879], [-7.808, 1.102, 19.891], [-6.698, -2.29, 19.906], [-5.568, -5.669, 19.871], [-8.927, -3.036, 19.872], [-10.616, -5.458, 21.271], [-8.365, 2.79, 21.248], [-2.759, 0.891, 21.232], [-1.61, -2.461, 21.27], [-9.494, -1.339, 21.23], [-5.024, 0.152, 21.24], [-3.91, -3.239, 21.266], [-11.741, -2.086, 21.261], [-7.256, -0.591, 21.237], [-6.146, -3.987, 21.258], [-5.007, -7.348, 21.259], [-8.373, -4.727, 21.249], [-12.306, -4.136, 21.869], [-1.062, -0.401, 21.835], [-8.942, -6.794, 21.84], [-3.331, -1.174, 21.803], [-11.18, -0.017, 21.817], [-6.699, 1.476, 21.858], [-5.591, -1.923, 21.874], [-4.45, -5.299, 21.85], [-8.928, 0.729, 21.838], [-7.812, -2.659, 21.854], [-6.696, -6.058, 21.86], [-10.054, -3.402, 21.847], [-7.239, 3.168, 23.21], [-9.478, 2.423, 23.194], [-3.9, 0.513, 23.184], [-2.762, -2.848, 23.226], [-10.603, -1.705, 23.187], [-6.149, -0.222, 23.19], [-5.025, -3.622, 23.203], [-3.869, -6.964, 23.225], [-8.365, -0.967, 23.189], [-7.265, -4.36, 23.2], [-6.133, -7.732, 23.215], [-9.499, -5.095, 23.19], [-13.426, -4.509, 23.795], [-2.192, -0.786, 23.729], [-5.566, 1.839, 23.81], [-4.473, -1.552, 23.787], [-3.313, -4.913, 23.731], [-7.808, 1.104, 23.82], [-6.698, -2.297, 23.823], [-5.576, -5.687, 23.8], [-10.044, 0.362, 23.783], [-8.939, -3.033, 23.819], [-7.822, -6.432, 23.813], [-11.179, -3.764, 23.814]]}}, {"contact_face": "(10-11)", "contact_strains_percent": [1.7, -3.8], "area_angstrom2": 81.0, "formula": "Be144Cd31Se18Te16", "electron_barrier_eV": 0.17, "hole_barrier_eV": 0.93, "interface_energy_J_per_m2": 1.54, "rough_electron_barriers_at_the_semiconductors_upper_and_lower_faces_from_the_field_in_its_middle_eV": [0.05, 0.28], "k_mesh": [4, 4, 1], "largest_force_eV_per_angstrom": 0.056, "relaxation_settled": true, "thickest_mixed_layer_angstrom": 0.0, "contact_atoms": 144, "contact_atoms_over_3.6_angstrom_from_the_semiconductors": 104, "structure_from_the_learned_potential": {"lattice_angstrom": [[9.0, 0.0, 0.0], [0.0, 9.002, 0.0], [-1.822, -3.028, 39.88]], "species": ["Be", "Be", "Be", "Be", "Be", "Be", "Be", "Be", "Be", "Be", "Be", "Be", "Be", "Be", "Be", "Be", "Be", "Be", "Be", "Be", "Be", "Be", "Be", "Be", "Be", "Be", "Be", "Be", "Be", "Be", "Be", "Be", "Be", "Be", "Be", "Be", "Se", "Se", "Se", "Se", "Cd", "Cd", "Cd", "Te", "Te", "Te", "Te", "Cd", "Cd", "Cd", "Cd", "Se", "Se", "Se", "Se", "Cd", "Cd", "Cd", "Cd", "Te", "Te", "Te", "Te", "Cd", "Cd", "Cd", "Cd", "Se", "Se", "Se", "Se", "Cd", "Cd", "Cd", "Cd", "Te", "Te", "Te", "Te", "Cd", "Cd", "Cd", "Cd", "Se", "Se", "Se", "Se", "Cd", "Cd", "Cd", "Cd", "Te", "Te", "Te", "Te", "Cd", "Cd", "Cd", "Cd", "Se", "Se", "Be", "Be", "Be", "Be", "Be", "Be", "Be", "Be", "Be", "Be", "Be", "Be", "Be", "Be", "Be", "Be", "Be", "Be", "Be", "Be", "Be", "Be", "Be", "Be", "Be", "Be", "Be", "Be", "Be", "Be", "Be", "Be", "Be", "Be", "Be", "Be", "Be", "Be", "Be", "Be", "Be", "Be", "Be", "Be", "Be", "Be", "Be", "Be", "Be", "Be", "Be", "Be", "Be", "Be", "Be", "Be", "Be", "Be", "Be", "Be", "Be", "Be", "Be", "Be", "Be", "Be", "Be", "Be", "Be", "Be", "Be", "Be", "Be", "Be", "Be", "Be", "Be", "Be", "Be", "Be", "Be", "Be", "Be", "Be", "Be", "Be", "Be", "Be", "Be", "Be", "Be", "Be", "Be", "Be", "Be", "Be", "Be", "Be", "Be", "Be", "Be", "Be", "Be", "Be", "Be", "Be", "Be", "Be"], "cartesian_positions_angstrom": [[4.362, 7.735, -17.607], [6.336, 6.727, -17.57], [8.309, 5.728, -17.567], [2.325, 8.753, -17.533], [5.351, 2.727, -17.532], [3.307, 3.757, -17.526], [0.343, 0.728, -17.533], [1.321, 4.765, -17.524], [7.322, 1.716, -17.511], [6.211, 8.868, -17.309], [7.208, 3.893, -17.307], [3.212, 5.89, -17.265], [4.238, 0.853, -17.246], [8.207, 7.888, -17.252], [1.203, 6.899, -17.246], [2.204, 1.881, -17.223], [5.212, 4.862, -17.223], [0.205, 2.907, -17.19], [3.897, 2.47, -15.913], [2.97, 7.472, -15.902], [4.862, 6.46, -15.895], [5.836, 1.407, -15.809], [1.84, 3.479, -15.794], [7.823, 0.416, -15.76], [0.91, 8.354, -15.737], [6.83, 5.453, -15.747], [8.793, 4.461, -15.747], [8.657, 6.593, -15.652], [7.725, 2.583, -15.589], [0.68, 1.578, -15.551], [6.742, 7.551, -15.549], [1.62, 5.714, -15.534], [4.745, 8.561, -15.52], [3.704, 4.639, -15.503], [2.78, 0.604, -15.491], [5.68, 3.593, -15.498], [6.36, 0.109, -14.026], [7.265, 4.014, -14.007], [1.293, 0.419, -13.831], [2.259, 4.533, -13.816], [3.766, 2.037, -13.518], [7.019, 2.229, -11.718], [2.093, 6.658, -11.735], [4.723, 6.75, -11.184], [8.526, 6.764, -11.022], [4.437, 2.234, -10.87], [0.52, 2.274, -10.808], [9.0, 8.948, -9.285], [8.962, 4.571, -9.273], [4.47, 4.703, -9.279], [4.495, 8.799, -9.274], [6.735, 9.006, -7.804], [6.704, 4.497, -7.802], [2.267, -0.027, -7.802], [2.249, 4.528, -7.804], [6.75, 6.751, -6.324], [6.75, 2.25, -6.324], [2.25, 6.751, -6.324], [2.25, 2.25, -6.324], [0.0, 6.751, -4.631], [0.0, 2.25, -4.631], [4.5, 6.751, -4.631], [4.5, 2.25, -4.631], [0.0, 0.0, -2.94], [0.0, 4.501, -2.94], [4.5, 0.0, -2.94], [4.5, 4.501, -2.94], [6.75, 9.002, -1.47], [6.75, 4.501, -1.47], [2.25, 0.0, -1.47], [2.25, 4.501, -1.47], [6.75, 6.751, 0.0], [6.75, 2.25, 0.0], [2.25, 6.751, 0.0], [2.25, 2.25, 0.0], [0.0, 6.751, 1.693], [0.0, 2.25, 1.693], [4.5, 6.751, 1.693], [4.5, 2.25, 1.693], [0.0, 0.0, 3.384], [0.0, 4.501, 3.384], [4.5, 0.0, 3.384], [4.5, 4.501, 3.384], [6.75, 9.002, 4.854], [6.75, 4.501, 4.854], [2.25, 0.0, 4.854], [2.25, 4.501, 4.854], [6.75, 6.751, 6.324], [6.75, 2.25, 6.324], [2.25, 6.751, 6.324], [2.25, 2.25, 6.324], [-0.033, 6.784, 8.095], [-0.105, 2.35, 8.06], [4.567, 6.546, 7.995], [4.54, 1.993, 8.032], [5.354, 4.162, 9.626], [8.338, 9.045, 9.718], [4.877, 8.678, 9.786], [8.447, 4.591, 9.838], [2.729, 4.975, 10.526], [1.965, 1.101, 10.524], [6.452, 4.523, 11.91], [4.466, 5.504, 11.929], [3.554, 1.434, 11.988], [2.394, 6.556, 12.005], [1.326, 2.534, 12.027], [7.458, 8.527, 12.033], [0.371, 7.5, 12.049], [5.51, 0.506, 12.027], [8.407, 3.548, 12.113], [0.287, 0.646, 12.218], [1.247, 4.669, 12.221], [2.246, 8.64, 12.221], [4.322, 7.729, 12.243], [5.314, 2.664, 12.231], [6.264, 6.678, 12.262], [7.296, 1.665, 12.274], [3.272, 3.664, 12.281], [8.243, 5.669, 12.293], [4.915, 4.234, 13.68], [6.928, 3.235, 13.691], [0.921, 6.218, 13.703], [8.923, 2.2, 13.709], [7.933, 7.227, 13.725], [5.937, 8.226, 13.72], [3.941, 0.219, 13.731], [1.937, 1.215, 13.764], [2.921, 5.232, 13.767], [1.807, 3.374, 13.968], [3.807, 2.356, 13.974], [0.809, 8.384, 13.993], [6.808, 5.361, 13.981], [4.79, 6.388, 13.976], [2.811, 7.364, 14.006], [5.822, 1.369, 14.01], [7.808, 0.351, 14.035], [8.801, 4.359, 14.058], [3.443, 3.926, 15.449], [2.443, 8.928, 15.468], [1.446, 4.923, 15.465], [0.452, 0.917, 15.469], [8.442, 5.93, 15.45], [7.446, 1.932, 15.436], [6.45, 6.939, 15.435], [5.438, 2.941, 15.427], [4.44, 7.93, 15.457], [2.335, 2.066, 15.734], [1.335, 7.065, 15.73], [0.342, 3.057, 15.733], [8.338, 8.064, 15.742], [7.323, 4.072, 15.725], [6.33, 0.066, 15.728], [5.324, 5.071, 15.704], [4.33, 1.067, 15.729], [3.333, 6.063, 15.734], [1.956, 3.618, 17.182], [0.957, 8.617, 17.195], [-0.045, 4.622, 17.173], [7.958, 0.623, 17.178], [6.957, 5.629, 17.17], [5.958, 1.628, 17.166], [4.959, 6.624, 17.172], [3.956, 2.623, 17.171], [2.958, 7.62, 17.181], [0.846, 1.758, 17.454], [8.846, 6.76, 17.454], [7.846, 2.76, 17.449], [6.848, 7.763, 17.452], [5.85, 3.767, 17.432], [4.852, 8.765, 17.447], [3.847, 4.763, 17.445], [2.847, 0.759, 17.457], [1.84, 5.76, 17.46], [0.465, 3.314, 18.901], [8.469, 8.317, 18.919], [7.47, 4.322, 18.897], [6.471, 0.317, 18.902], [5.472, 5.318, 18.89], [4.47, 1.315, 18.889], [3.468, 6.315, 18.893], [2.465, 2.309, 18.905], [1.466, 7.314, 18.915], [8.361, 1.45, 19.178], [7.359, 6.456, 19.177], [6.363, 2.456, 19.157], [5.361, 7.458, 19.172], [4.36, 3.453, 19.161], [3.358, 8.455, 19.177], [2.353, 4.452, 19.178], [1.357, 0.449, 19.182], [0.354, 5.453, 19.176], [7.983, 3.01, 20.618], [6.979, 8.014, 20.647], [5.975, 4.011, 20.603], [4.98, 9.008, 20.613], [3.985, 5.012, 20.596], [2.984, 1.009, 20.628], [1.987, 6.02, 20.62], [0.983, 2.008, 20.621], [-0.018, 7.006, 20.63], [6.871, 1.157, 20.89], [5.879, 6.147, 20.894], [4.885, 2.141, 20.861], [3.878, 7.148, 20.877], [2.876, 3.13, 20.895], [1.864, 8.145, 20.927], [0.86, 4.143, 20.908], [8.866, 0.148, 20.927], [7.868, 5.154, 20.896]]}, "structure_relaxed_in_r2scan": {"lattice_angstrom": [[9.0, 0.0, 0.0], [0.0, 9.002, 0.0], [-1.765, -3.032, 39.878]], "species": ["Be", "Be", "Be", "Be", "Be", "Be", "Be", "Be", "Be", "Be", "Be", "Be", "Be", "Be", "Be", "Be", "Be", "Be", "Be", "Be", "Be", "Be", "Be", "Be", "Be", "Be", "Be", "Be", "Be", "Be", "Be", "Be", "Be", "Be", "Be", "Be", "Se", "Se", "Se", "Se", "Cd", "Cd", "Cd", "Te", "Te", "Te", "Te", "Cd", "Cd", "Cd", "Cd", "Se", "Se", "Se", "Se", "Cd", "Cd", "Cd", "Cd", "Te", "Te", "Te", "Te", "Cd", "Cd", "Cd", "Cd", "Se", "Se", "Se", "Se", "Cd", "Cd", "Cd", "Cd", "Te", "Te", "Te", "Te", "Cd", "Cd", "Cd", "Cd", "Se", "Se", "Se", "Se", "Cd", "Cd", "Cd", "Cd", "Te", "Te", "Te", "Te", "Cd", "Cd", "Cd", "Cd", "Se", "Se", "Be", "Be", "Be", "Be", "Be", "Be", "Be", "Be", "Be", "Be", "Be", "Be", "Be", "Be", "Be", "Be", "Be", "Be", "Be", "Be", "Be", "Be", "Be", "Be", "Be", "Be", "Be", "Be", "Be", "Be", "Be", "Be", "Be", "Be", "Be", "Be", "Be", "Be", "Be", "Be", "Be", "Be", "Be", "Be", "Be", "Be", "Be", "Be", "Be", "Be", "Be", "Be", "Be", "Be", "Be", "Be", "Be", "Be", "Be", "Be", "Be", "Be", "Be", "Be", "Be", "Be", "Be", "Be", "Be", "Be", "Be", "Be", "Be", "Be", "Be", "Be", "Be", "Be", "Be", "Be", "Be", "Be", "Be", "Be", "Be", "Be", "Be", "Be", "Be", "Be", "Be", "Be", "Be", "Be", "Be", "Be", "Be", "Be", "Be", "Be", "Be", "Be", "Be", "Be", "Be", "Be", "Be", "Be"], "cartesian_positions_angstrom": [[4.352, 7.738, -17.608], [6.311, 6.743, -17.589], [8.288, 5.746, -17.589], [2.319, 8.764, -17.531], [5.332, 2.733, -17.525], [3.3, 3.759, -17.531], [0.347, 0.726, -17.527], [1.306, 4.769, -17.532], [7.305, 1.717, -17.518], [6.204, 8.871, -17.315], [7.211, 3.887, -17.302], [3.212, 5.875, -17.256], [4.236, 0.849, -17.24], [8.191, 7.888, -17.264], [1.202, 6.907, -17.258], [2.218, 1.874, -17.215], [5.204, 4.857, -17.218], [0.204, 2.906, -17.189], [3.896, 2.47, -15.917], [2.982, 7.458, -15.904], [4.862, 6.438, -15.91], [5.819, 1.394, -15.81], [1.836, 3.5, -15.817], [7.844, 0.398, -15.776], [0.925, 8.349, -15.754], [6.838, 5.457, -15.758], [8.805, 4.487, -15.795], [8.648, 6.602, -15.69], [7.74, 2.569, -15.612], [0.717, 1.553, -15.566], [6.736, 7.529, -15.565], [1.611, 5.729, -15.558], [4.751, 8.519, -15.528], [3.685, 4.645, -15.496], [2.805, 0.58, -15.48], [5.669, 3.58, -15.486], [6.371, 0.088, -14.029], [7.279, 3.955, -13.995], [1.289, 0.412, -13.834], [2.196, 4.562, -13.818], [3.82, 2.145, -13.548], [7.038, 2.226, -11.748], [2.105, 6.675, -11.748], [4.746, 6.755, -11.178], [8.532, 6.77, -11.003], [4.443, 2.229, -10.858], [0.54, 2.271, -10.788], [9.004, 8.954, -9.266], [8.963, 4.573, -9.262], [4.472, 4.699, -9.281], [4.499, 8.795, -9.263], [6.737, 9.006, -7.785], [6.705, 4.497, -7.788], [2.275, -0.028, -7.782], [2.254, 4.528, -7.79], [6.75, 6.751, -6.324], [6.75, 2.25, -6.324], [2.25, 6.751, -6.324], [2.25, 2.25, -6.324], [0.0, 6.751, -4.631], [0.0, 2.25, -4.631], [4.5, 6.751, -4.631], [4.5, 2.25, -4.631], [0.0, 0.0, -2.94], [0.0, 4.501, -2.94], [4.5, 0.0, -2.94], [4.5, 4.501, -2.94], [6.75, 9.002, -1.47], [6.75, 4.501, -1.47], [2.25, 0.0, -1.47], [2.25, 4.501, -1.47], [6.75, 6.751, 0.0], [6.75, 2.25, 0.0], [2.25, 6.751, 0.0], [2.25, 2.25, 0.0], [0.0, 6.751, 1.693], [0.0, 2.25, 1.693], [4.5, 6.751, 1.693], [4.5, 2.25, 1.693], [0.0, 0.0, 3.384], [0.0, 4.501, 3.384], [4.5, 0.0, 3.384], [4.5, 4.501, 3.384], [6.75, 9.002, 4.854], [6.75, 4.501, 4.854], [2.25, 0.0, 4.854], [2.25, 4.501, 4.854], [6.75, 6.751, 6.324], [6.75, 2.25, 6.324], [2.25, 6.751, 6.324], [2.25, 2.25, 6.324], [-0.037, 6.776, 8.099], [-0.11, 2.344, 8.062], [4.57, 6.501, 7.987], [4.541, 1.965, 8.02], [5.3, 4.087, 9.71], [8.39, 9.025, 9.775], [4.807, 8.618, 9.827], [8.492, 4.572, 9.88], [2.69, 4.987, 10.52], [1.994, 1.173, 10.499], [6.415, 4.528, 11.921], [4.42, 5.531, 11.94], [3.555, 1.431, 11.989], [2.356, 6.579, 11.998], [1.293, 2.541, 12.041], [7.443, 8.525, 12.036], [0.359, 7.52, 12.054], [5.499, 0.499, 12.032], [8.379, 3.556, 12.112], [0.248, 0.657, 12.266], [1.209, 4.668, 12.231], [2.223, 8.656, 12.202], [4.292, 7.735, 12.243], [5.303, 2.661, 12.219], [6.24, 6.695, 12.244], [7.279, 1.67, 12.258], [3.257, 3.659, 12.282], [8.223, 5.696, 12.288], [4.9, 4.235, 13.657], [6.897, 3.242, 13.692], [0.899, 6.227, 13.701], [8.907, 2.212, 13.706], [7.911, 7.24, 13.732], [5.918, 8.222, 13.725], [3.93, 0.212, 13.722], [1.914, 1.222, 13.755], [2.908, 5.23, 13.753], [1.799, 3.374, 13.971], [3.8, 2.349, 13.979], [0.801, 8.385, 13.993], [6.803, 5.372, 13.974], [4.793, 6.383, 13.968], [2.806, 7.354, 14.001], [5.827, 1.371, 14.008], [7.789, 0.365, 14.032], [8.783, 4.369, 14.051], [3.424, 3.923, 15.441], [2.432, 8.927, 15.456], [1.428, 4.93, 15.449], [0.436, 0.922, 15.454], [8.424, 5.941, 15.441], [7.424, 1.939, 15.443], [6.439, 6.936, 15.435], [5.434, 2.932, 15.432], [4.438, 7.92, 15.45], [2.328, 2.063, 15.733], [1.331, 7.067, 15.726], [0.34, 3.059, 15.725], [8.326, 8.064, 15.741], [7.322, 4.077, 15.707], [6.334, 0.066, 15.717], [5.318, 5.07, 15.696], [4.326, 1.063, 15.719], [3.329, 6.061, 15.725], [1.952, 3.624, 17.171], [0.965, 8.62, 17.182], [-0.042, 4.624, 17.165], [7.961, 0.624, 17.186], [6.958, 5.626, 17.179], [5.952, 1.621, 17.176], [4.951, 6.618, 17.18], [3.954, 2.628, 17.161], [2.957, 7.626, 17.165], [0.86, 1.761, 17.447], [8.858, 6.763, 17.447], [7.851, 2.758, 17.446], [6.849, 7.762, 17.442], [5.851, 3.761, 17.427], [4.853, 8.754, 17.454], [3.856, 4.76, 17.432], [2.865, 0.757, 17.456], [1.853, 5.76, 17.458], [0.481, 3.316, 18.903], [8.487, 8.315, 18.921], [7.478, 4.324, 18.893], [6.483, 0.313, 18.903], [5.482, 5.319, 18.879], [4.481, 1.317, 18.888], [3.49, 6.32, 18.887], [2.481, 2.315, 18.902], [1.487, 7.316, 18.915], [8.384, 1.449, 19.184], [7.373, 6.454, 19.186], [6.392, 2.446, 19.167], [5.392, 7.452, 19.179], [4.386, 3.452, 19.16], [3.39, 8.453, 19.166], [2.382, 4.454, 19.17], [1.388, 0.452, 19.176], [0.371, 5.46, 19.162], [8.023, 3.012, 20.606], [7.011, 8.012, 20.654], [6.004, 4.014, 20.588], [5.012, 9.013, 20.607], [4.003, 5.013, 20.599], [3.015, 1.004, 20.634], [2.019, 6.026, 20.622], [1.015, 2.012, 20.617], [0.016, 7.008, 20.635], [6.919, 1.157, 20.9], [5.921, 6.147, 20.894], [4.917, 2.14, 20.868], [3.915, 7.155, 20.88], [2.917, 3.13, 20.889], [1.905, 8.15, 20.929], [0.904, 4.143, 20.914], [8.918, 0.142, 20.935], [7.918, 5.147, 20.894]]}}, {"contact_face": "(0001)", "contact_strains_percent": [4.2, -4.8], "area_angstrom2": 101.3, "formula": "Be207Cd40Se18Te20", "electron_barrier_eV": 0.0, "hole_barrier_eV": 1.09, "interface_energy_J_per_m2": 1.49, "rough_electron_barriers_at_the_semiconductors_upper_and_lower_faces_from_the_field_in_its_middle_eV": [-0.07, 0.08], "k_mesh": [4, 4, 1], "largest_force_eV_per_angstrom": 0.055, "relaxation_settled": true, "thickest_mixed_layer_angstrom": 0.0, "contact_atoms": 207, "contact_atoms_over_3.6_angstrom_from_the_semiconductors": 159, "structure_from_the_learned_potential": {"lattice_angstrom": [[-9.0, 4.501, 0.0], [-4.5, -9.002, 0.0], [0.514, -2.876, 41.292]], "species": ["Be", "Be", "Be", "Be", "Be", "Be", "Be", "Be", "Be", "Be", "Be", "Be", "Be", "Be", "Be", "Be", "Be", "Be", "Be", "Be", "Be", "Be", "Be", "Be", "Be", "Be", "Be", "Be", "Be", "Be", "Be", "Be", "Be", "Be", "Be", "Be", "Be", "Be", "Be", "Be", "Be", "Be", "Be", "Be", "Be", "Be", "Se", "Cd", "Cd", "Cd", "Cd", "Cd", "Te", "Te", "Te", "Te", "Te", "Cd", "Cd", "Cd", "Cd", "Cd", "Se", "Se", "Se", "Se", "Se", "Cd", "Cd", "Cd", "Cd", "Cd", "Te", "Te", "Te", "Te", "Te", "Cd", "Cd", "Cd", "Cd", "Cd", "Se", "Se", "Se", "Se", "Se", "Cd", "Cd", "Cd", "Cd", "Cd", "Te", "Te", "Te", "Te", "Te", "Cd", "Cd", "Cd", "Cd", "Cd", "Se", "Se", "Se", "Se", "Se", "Cd", "Cd", "Cd", "Cd", "Cd", "Te", "Te", "Te", "Te", "Te", "Cd", "Cd", "Cd", "Cd", "Cd", "Se", "Se", "Be", "Be", "Be", "Be", "Be", "Be", "Be", "Be", "Be", "Be", "Be", "Be", "Be", "Be", "Be", "Be", "Be", "Be", "Be", "Be", "Be", "Be", "Be", "Be", "Be", "Be", "Be", "Be", "Be", "Be", "Be", "Be", "Be", "Be", "Be", "Be", "Be", "Be", "Be", "Be", "Be", "Be", "Be", "Be", "Be", "Be", "Be", "Be", "Be", "Be", "Be", "Be", "Be", "Be", "Be", "Be", "Be", "Be", "Be", "Be", "Be", "Be", "Be", "Be", "Be", "Be", "Be", "Be", "Be", "Be", "Be", "Be", "Be", "Be", "Be", "Be", "Be", "Be", "Be", "Be", "Be", "Be", "Be", "Be", "Be", "Be", "Be", "Be", "Be", "Be", "Be", "Be", "Be", "Be", "Be", "Be", "Be", "Be", "Be", "Be", "Be", "Be", "Be", "Be", "Be", "Be", "Be", "Be", "Be", "Be", "Be", "Be", "Be", "Be", "Be", "Be", "Be", "Be", "Be", "Be", "Be", "Be", "Be", "Be", "Be", "Be", "Be", "Be", "Be", "Be", "Be", "Be", "Be", "Be", "Be", "Be", "Be", "Be", "Be", "Be", "Be", "Be", "Be", "Be", "Be", "Be", "Be", "Be", "Be", "Be", "Be", "Be", "Be", "Be", "Be", "Be", "Be", "Be", "Be", "Be", "Be"], "cartesian_positions_angstrom": [[-7.264, -6.602, -16.767], [-0.873, -1.518, -16.769], [-4.56, -3.066, -16.759], [-8.871, 1.05, -16.758], [-2.225, -3.268, -16.754], [-4.939, -6.799, -16.751], [-10.614, -4.419, -16.733], [-3.193, -1.306, -16.749], [-6.886, -2.862, -16.743], [-10.234, -0.706, -16.742], [-4.153, 0.66, -16.743], [-5.914, -4.828, -16.74], [-12.991, -4.255, -16.74], [-1.804, 0.44, -16.741], [-5.529, -1.094, -16.725], [-6.505, 0.864, -16.73], [-7.873, -0.894, -16.72], [-3.578, -5.027, -16.722], [-11.601, -2.484, -16.712], [-9.244, -2.666, -16.71], [-8.244, -4.632, -16.702], [-7.497, 2.823, -16.705], [-9.635, -6.372, -16.686], [-10.363, -2.005, -14.984], [-6.041, -6.126, -14.988], [-3.351, -2.612, -14.979], [-7.685, 1.477, -14.972], [-8.72, 3.428, -14.961], [-9.997, 1.678, -14.967], [-7.984, -2.2, -14.959], [-8.324, -5.975, -14.952], [-5.644, -2.407, -14.951], [-2.922, 1.089, -14.95], [-3.75, -6.309, -14.941], [-5.255, 1.278, -14.927], [-1.969, -0.86, -14.928], [-9.013, -0.272, -14.908], [-4.702, -4.36, -14.906], [-4.286, -0.652, -14.902], [-10.8, -5.802, -14.89], [-5.119, -8.092, -14.901], [-11.884, -3.79, -14.876], [-6.99, -4.168, -14.876], [-9.255, -3.976, -14.85], [-2.359, -4.582, -14.854], [-6.644, -0.448, -14.85], [-10.6, -4.425, -13.188], [-2.235, -2.432, -12.732], [-6.886, -6.696, -12.717], [-6.824, -2.32, -12.699], [-6.656, 1.656, -12.677], [-11.394, -1.689, -12.638], [-8.963, 2.199, -11.048], [-4.514, -2.285, -11.024], [-4.612, -6.687, -10.993], [-9.044, -2.112, -10.954], [-4.508, 2.142, -10.891], [-9.056, -4.454, -9.349], [-13.461, -4.512, -9.368], [-4.557, -4.48, -9.236], [-4.434, -0.107, -9.215], [-8.98, 0.071, -9.193], [-11.268, -4.498, -7.83], [-11.278, 0.006, -7.805], [-6.821, -4.493, -7.818], [-6.712, -0.001, -7.784], [-2.176, -0.017, -7.812], [-6.75, 2.25, -6.324], [-11.251, -2.25, -6.324], [-6.75, -6.751, -6.324], [-6.75, -2.25, -6.324], [-2.25, -2.25, -6.324], [-4.5, 2.25, -4.631], [-9.0, -2.25, -4.631], [-4.5, -6.751, -4.631], [-4.5, -2.25, -4.631], [-9.0, 2.25, -4.631], [-9.0, -4.501, -2.94], [-9.0, 0.0, -2.94], [-4.5, -4.501, -2.94], [-4.5, 0.0, -2.94], [0.0, 0.0, -2.94], [-11.251, -4.501, -1.47], [-11.251, 0.0, -1.47], [-6.75, -4.501, -1.47], [-6.75, 0.0, -1.47], [-2.25, 0.0, -1.47], [-6.75, 2.25, 0.0], [-11.251, -2.25, 0.0], [-6.75, -6.751, 0.0], [-6.75, -2.25, 0.0], [-2.25, -2.25, 0.0], [-4.5, 2.25, 1.693], [-9.0, -2.25, 1.693], [-4.5, -6.751, 1.693], [-4.5, -2.25, 1.693], [-9.0, 2.25, 1.693], [-9.0, -4.501, 3.384], [-9.0, 0.0, 3.384], [-4.5, -4.501, 3.384], [-4.5, 0.0, 3.384], [0.0, 0.0, 3.384], [-11.251, -4.501, 4.854], [-11.251, 0.0, 4.854], [-6.75, -4.501, 4.854], [-6.75, 0.0, 4.854], [-2.25, 0.0, 4.854], [-6.75, 2.25, 6.324], [-11.251, -2.25, 6.324], [-6.75, -6.751, 6.324], [-6.75, -2.25, 6.324], [-2.25, -2.25, 6.324], [-4.4, 2.256, 8.048], [-9.011, -2.236, 8.04], [-4.513, -6.728, 8.06], [-4.487, -2.272, 8.041], [-9.098, 2.244, 8.04], [-9.764, -0.016, 9.71], [-8.289, -4.433, 9.706], [-4.027, -0.034, 9.735], [-0.437, 0.036, 9.751], [-4.51, -4.483, 9.806], [-6.906, 0.273, 10.353], [-11.099, -5.032, 10.367], [-6.749, 2.228, 11.777], [-7.065, -1.339, 11.916], [-10.928, -3.046, 11.97], [-6.084, -3.294, 11.971], [-2.874, -5.537, 11.991], [-8.375, -3.088, 12.002], [-2.463, -1.77, 12.028], [-10.529, 0.764, 12.031], [-7.434, -5.061, 12.024], [-8.314, 0.582, 12.02], [-6.496, -7.021, 12.036], [-9.64, -4.906, 12.023], [-9.609, -1.26, 12.047], [-5.512, 0.407, 12.038], [-4.277, -7.218, 12.061], [-4.656, -1.575, 12.058], [-3.8, -3.517, 12.069], [-9.283, 2.547, 12.068], [-8.673, -6.843, 12.07], [-5.156, -5.276, 12.089], [-12.438, -4.724, 12.078], [-3.332, 0.213, 12.102], [-1.115, 0.012, 12.116], [-7.957, 1.943, 13.725], [-5.587, 1.762, 13.735], [-9.687, -3.552, 13.771], [-8.315, -1.768, 13.775], [-5.98, -1.969, 13.795], [-12.12, -3.404, 13.823], [-7.338, -3.754, 13.822], [-6.96, 0.0, 13.82], [-2.705, -4.215, 13.842], [-9.376, 0.125, 13.841], [-5.026, -3.967, 13.86], [-8.687, -5.529, 13.853], [-6.383, -5.743, 13.871], [-4.59, -0.248, 13.868], [-11.073, -5.288, 13.855], [-2.287, -0.497, 13.877], [-4.068, -5.946, 13.878], [-10.747, -1.646, 13.869], [-5.427, -7.708, 13.888], [-1.353, -2.448, 13.881], [-3.648, -2.236, 13.884], [-8.989, 3.828, 13.885], [-3.213, 1.492, 13.89], [-4.385, 2.142, 15.625], [-6.736, 2.339, 15.577], [-5.758, 0.39, 15.621], [-1.072, -0.023, 15.662], [-9.091, 2.513, 15.627], [-8.106, 0.575, 15.612], [-7.124, -1.361, 15.599], [-3.405, 0.185, 15.66], [-2.44, -1.785, 15.652], [-10.466, 0.75, 15.64], [-9.474, -1.196, 15.62], [-8.492, -3.134, 15.616], [-4.779, -1.57, 15.638], [-3.811, -3.54, 15.651], [-2.831, -5.506, 15.641], [-10.849, -2.971, 15.606], [-9.854, -4.903, 15.624], [-6.152, -3.322, 15.626], [-5.173, -5.29, 15.653], [-4.202, -7.262, 15.649], [-12.224, -4.719, 15.634], [-7.513, -5.086, 15.637], [-6.539, -7.052, 15.654], [-8.736, -5.538, 17.416], [-11.08, -5.343, 17.412], [-5.608, 1.704, 17.396], [-5.415, -7.696, 17.432], [-8.928, 3.85, 17.423], [-7.946, 1.896, 17.393], [-6.974, -0.06, 17.41], [-3.259, 1.505, 17.432], [-2.285, -0.456, 17.43], [-1.303, -2.411, 17.427], [-9.318, 0.135, 17.41], [-8.34, -1.819, 17.4], [-4.634, -0.252, 17.423], [-3.656, -2.213, 17.429], [-2.675, -4.172, 17.418], [-10.69, -1.627, 17.417], [-9.711, -3.581, 17.401], [-6.002, -2.013, 17.407], [-5.028, -3.973, 17.424], [-4.044, -5.932, 17.427], [-12.061, -3.389, 17.413], [-7.367, -3.777, 17.416], [-6.392, -5.736, 17.424], [-4.392, 2.137, 19.2], [-6.734, 2.333, 19.188], [-5.76, 0.377, 19.198], [-1.061, -0.02, 19.201], [-9.079, 2.525, 19.192], [-8.102, 0.571, 19.191], [-7.128, -1.384, 19.19], [-3.414, 0.179, 19.207], [-2.433, -1.778, 19.201], [-10.452, 0.764, 19.194], [-9.472, -1.19, 19.191], [-8.498, -3.147, 19.192], [-4.784, -1.579, 19.2], [-3.804, -3.539, 19.2], [-2.822, -5.496, 19.196], [-10.842, -2.952, 19.192], [-9.866, -4.907, 19.198], [-6.152, -3.341, 19.2], [-5.174, -5.3, 19.202], [-4.191, -7.259, 19.2], [-12.21, -4.714, 19.198], [-7.522, -5.103, 19.2], [-6.543, -7.062, 19.207], [-8.737, -5.544, 20.988], [-11.081, -5.351, 20.985], [-5.605, 1.696, 20.982], [-5.408, -7.698, 20.982], [-8.929, 3.847, 20.976], [-7.947, 1.892, 20.974], [-6.972, -0.066, 20.984], [-3.26, 1.502, 20.992], [-2.279, -0.455, 20.979], [-1.3, -2.413, 20.976], [-9.32, 0.132, 20.971], [-8.343, -1.826, 20.971], [-4.63, -0.259, 20.991], [-3.65, -2.214, 20.979], [-2.673, -4.173, 20.975], [-10.693, -1.63, 20.977], [-9.714, -3.588, 20.977], [-5.997, -2.022, 20.979], [-5.021, -3.976, 20.986], [-4.043, -5.935, 20.977], [-12.06, -3.393, 20.978], [-7.365, -3.782, 20.984], [-6.389, -5.74, 20.98], [-4.385, 2.127, 22.781], [-6.737, 2.321, 22.777], [-5.757, 0.371, 22.78], [-1.054, -0.023, 22.754], [-9.084, 2.515, 22.751], [-8.108, 0.558, 22.76], [-7.126, -1.39, 22.754], [-3.407, 0.172, 22.773], [-2.427, -1.784, 22.755], [-10.459, 0.756, 22.752], [-9.479, -1.201, 22.748], [-8.497, -3.156, 22.762], [-4.778, -1.582, 22.764], [-3.803, -3.541, 22.76], [-2.828, -5.498, 22.748], [-10.85, -2.962, 22.769], [-9.867, -4.92, 22.772], [-6.148, -3.341, 22.781], [-5.172, -5.302, 22.758], [-4.187, -7.265, 22.76], [-12.212, -4.724, 22.758], [-7.517, -5.109, 22.762], [-6.536, -7.066, 22.77]]}, "structure_relaxed_in_r2scan": {"lattice_angstrom": [[-9.0, 4.501, 0.0], [-4.5, -9.002, 0.0], [0.51, -2.876, 41.307]], "species": ["Be", "Be", "Be", "Be", "Be", "Be", "Be", "Be", "Be", "Be", "Be", "Be", "Be", "Be", "Be", "Be", "Be", "Be", "Be", "Be", "Be", "Be", "Be", "Be", "Be", "Be", "Be", "Be", "Be", "Be", "Be", "Be", "Be", "Be", "Be", "Be", "Be", "Be", "Be", "Be", "Be", "Be", "Be", "Be", "Be", "Be", "Se", "Cd", "Cd", "Cd", "Cd", "Cd", "Te", "Te", "Te", "Te", "Te", "Cd", "Cd", "Cd", "Cd", "Cd", "Se", "Se", "Se", "Se", "Se", "Cd", "Cd", "Cd", "Cd", "Cd", "Te", "Te", "Te", "Te", "Te", "Cd", "Cd", "Cd", "Cd", "Cd", "Se", "Se", "Se", "Se", "Se", "Cd", "Cd", "Cd", "Cd", "Cd", "Te", "Te", "Te", "Te", "Te", "Cd", "Cd", "Cd", "Cd", "Cd", "Se", "Se", "Se", "Se", "Se", "Cd", "Cd", "Cd", "Cd", "Cd", "Te", "Te", "Te", "Te", "Te", "Cd", "Cd", "Cd", "Cd", "Cd", "Se", "Se", "Be", "Be", "Be", "Be", "Be", "Be", "Be", "Be", "Be", "Be", "Be", "Be", "Be", "Be", "Be", "Be", "Be", "Be", "Be", "Be", "Be", "Be", "Be", "Be", "Be", "Be", "Be", "Be", "Be", "Be", "Be", "Be", "Be", "Be", "Be", "Be", "Be", "Be", "Be", "Be", "Be", "Be", "Be", "Be", "Be", "Be", "Be", "Be", "Be", "Be", "Be", "Be", "Be", "Be", "Be", "Be", "Be", "Be", "Be", "Be", "Be", "Be", "Be", "Be", "Be", "Be", "Be", "Be", "Be", "Be", "Be", "Be", "Be", "Be", "Be", "Be", "Be", "Be", "Be", "Be", "Be", "Be", "Be", "Be", "Be", "Be", "Be", "Be", "Be", "Be", "Be", "Be", "Be", "Be", "Be", "Be", "Be", "Be", "Be", "Be", "Be", "Be", "Be", "Be", "Be", "Be", "Be", "Be", "Be", "Be", "Be", "Be", "Be", "Be", "Be", "Be", "Be", "Be", "Be", "Be", "Be", "Be", "Be", "Be", "Be", "Be", "Be", "Be", "Be", "Be", "Be", "Be", "Be", "Be", "Be", "Be", "Be", "Be", "Be", "Be", "Be", "Be", "Be", "Be", "Be", "Be", "Be", "Be", "Be", "Be", "Be", "Be", "Be", "Be", "Be", "Be", "Be", "Be", "Be", "Be", "Be"], "cartesian_positions_angstrom": [[-7.268, -6.601, -16.76], [-0.874, -1.511, -16.754], [-4.557, -3.06, -16.749], [-8.863, 1.062, -16.751], [-2.222, -3.257, -16.749], [-4.933, -6.796, -16.752], [-10.608, -4.404, -16.741], [-3.192, -1.302, -16.738], [-6.887, -2.855, -16.736], [-10.237, -0.699, -16.718], [-4.156, 0.667, -16.732], [-5.91, -4.82, -16.728], [-12.991, -4.25, -16.729], [-1.805, 0.446, -16.732], [-5.527, -1.086, -16.716], [-6.502, 0.874, -16.723], [-7.868, -0.895, -16.712], [-3.577, -5.02, -16.713], [-11.598, -2.468, -16.703], [-9.234, -2.653, -16.703], [-8.236, -4.632, -16.686], [-7.499, 2.828, -16.688], [-9.628, -6.366, -16.672], [-10.352, -2.029, -14.976], [-6.036, -6.14, -14.988], [-3.356, -2.633, -14.974], [-7.697, 1.466, -14.972], [-8.726, 3.414, -14.955], [-9.994, 1.658, -14.956], [-7.992, -2.215, -14.957], [-8.313, -5.987, -14.944], [-5.635, -2.422, -14.951], [-2.928, 1.066, -14.943], [-3.773, -6.33, -14.945], [-5.25, 1.266, -14.924], [-1.968, -0.869, -14.922], [-9.009, -0.289, -14.89], [-4.706, -4.375, -14.906], [-4.291, -0.67, -14.891], [-10.802, -5.805, -14.894], [-5.124, -8.112, -14.906], [-11.89, -3.809, -14.873], [-6.986, -4.191, -14.862], [-9.258, -3.998, -14.849], [-2.365, -4.599, -14.845], [-6.644, -0.466, -14.848], [-10.609, -4.426, -13.174], [-2.244, -2.378, -12.753], [-6.875, -6.68, -12.75], [-6.822, -2.275, -12.737], [-6.68, 1.678, -12.701], [-11.383, -1.637, -12.662], [-8.975, 2.207, -11.022], [-4.522, -2.28, -11.011], [-4.603, -6.682, -10.986], [-9.037, -2.123, -10.94], [-4.503, 2.142, -10.89], [-9.057, -4.468, -9.339], [-13.457, -4.5, -9.355], [-4.56, -4.48, -9.228], [-4.428, -0.1, -9.207], [-8.98, 0.066, -9.184], [-11.265, -4.498, -7.808], [-11.278, 0.005, -7.786], [-6.82, -4.494, -7.798], [-6.709, 0.0, -7.768], [-2.172, -0.014, -7.792], [-6.75, 2.25, -6.324], [-11.251, -2.25, -6.324], [-6.75, -6.751, -6.324], [-6.75, -2.25, -6.324], [-2.25, -2.25, -6.324], [-4.5, 2.25, -4.631], [-9.0, -2.25, -4.631], [-4.5, -6.751, -4.631], [-4.5, -2.25, -4.631], [-9.0, 2.25, -4.631], [-9.0, -4.501, -2.94], [-9.0, 0.0, -2.94], [-4.5, -4.501, -2.94], [-4.5, 0.0, -2.94], [0.0, 0.0, -2.94], [-11.251, -4.501, -1.47], [-11.251, 0.0, -1.47], [-6.75, -4.501, -1.47], [-6.75, 0.0, -1.47], [-2.25, 0.0, -1.47], [-6.75, 2.25, 0.0], [-11.251, -2.25, 0.0], [-6.75, -6.751, 0.0], [-6.75, -2.25, 0.0], [-2.25, -2.25, 0.0], [-4.5, 2.25, 1.693], [-9.0, -2.25, 1.693], [-4.5, -6.751, 1.693], [-4.5, -2.25, 1.693], [-9.0, 2.25, 1.693], [-9.0, -4.501, 3.384], [-9.0, 0.0, 3.384], [-4.5, -4.501, 3.384], [-4.5, 0.0, 3.384], [0.0, 0.0, 3.384], [-11.251, -4.501, 4.854], [-11.251, 0.0, 4.854], [-6.75, -4.501, 4.854], [-6.75, 0.0, 4.854], [-2.25, 0.0, 4.854], [-6.75, 2.25, 6.324], [-11.251, -2.25, 6.324], [-6.75, -6.751, 6.324], [-6.75, -2.25, 6.324], [-2.25, -2.25, 6.324], [-4.401, 2.264, 8.041], [-9.012, -2.227, 8.036], [-4.513, -6.711, 8.052], [-4.486, -2.262, 8.038], [-9.097, 2.247, 8.048], [-9.8, -0.028, 9.748], [-8.277, -4.421, 9.732], [-3.989, -0.022, 9.75], [-0.445, 0.046, 9.762], [-4.527, -4.473, 9.835], [-6.903, 0.244, 10.327], [-11.104, -5.083, 10.328], [-6.733, 2.224, 11.793], [-7.086, -1.372, 11.899], [-10.905, -3.021, 11.988], [-6.093, -3.309, 11.977], [-2.868, -5.561, 11.988], [-8.396, -3.094, 12.009], [-2.456, -1.793, 12.016], [-10.536, 0.757, 12.032], [-7.44, -5.088, 12.013], [-8.306, 0.556, 12.014], [-6.504, -7.042, 12.018], [-9.672, -4.919, 12.023], [-9.6, -1.29, 12.059], [-5.528, 0.386, 12.042], [-4.274, -7.24, 12.063], [-4.651, -1.592, 12.057], [-3.797, -3.53, 12.062], [-9.287, 2.532, 12.066], [-8.687, -6.847, 12.063], [-5.16, -5.3, 12.08], [-12.411, -4.753, 12.074], [-3.334, 0.199, 12.083], [-1.115, -0.003, 12.093], [-7.952, 1.953, 13.692], [-5.584, 1.774, 13.702], [-9.678, -3.537, 13.764], [-8.325, -1.773, 13.778], [-5.971, -1.966, 13.769], [-12.11, -3.392, 13.805], [-7.34, -3.751, 13.81], [-6.957, 0.014, 13.82], [-2.708, -4.213, 13.833], [-9.362, 0.129, 13.835], [-5.024, -3.965, 13.846], [-8.692, -5.534, 13.843], [-6.382, -5.739, 13.846], [-4.587, -0.253, 13.853], [-11.07, -5.27, 13.848], [-2.29, -0.498, 13.847], [-4.067, -5.946, 13.859], [-10.738, -1.633, 13.853], [-5.421, -7.707, 13.866], [-1.347, -2.452, 13.864], [-3.648, -2.241, 13.865], [-8.982, 3.827, 13.864], [-3.229, 1.491, 13.867], [-4.376, 2.146, 15.612], [-6.729, 2.336, 15.558], [-5.751, 0.388, 15.62], [-1.067, -0.018, 15.643], [-9.093, 2.513, 15.609], [-8.1, 0.574, 15.611], [-7.121, -1.359, 15.586], [-3.402, 0.188, 15.64], [-2.439, -1.783, 15.635], [-10.463, 0.75, 15.632], [-9.466, -1.203, 15.618], [-8.478, -3.128, 15.614], [-4.774, -1.572, 15.622], [-3.813, -3.538, 15.635], [-2.826, -5.508, 15.633], [-10.836, -2.968, 15.599], [-9.847, -4.905, 15.624], [-6.151, -3.322, 15.619], [-5.17, -5.286, 15.634], [-4.207, -7.262, 15.641], [-12.217, -4.722, 15.625], [-7.51, -5.082, 15.619], [-6.532, -7.048, 15.632], [-8.735, -5.54, 17.421], [-11.079, -5.337, 17.426], [-5.605, 1.707, 17.378], [-5.411, -7.696, 17.428], [-8.932, 3.852, 17.415], [-7.954, 1.902, 17.381], [-6.978, -0.057, 17.423], [-3.264, 1.504, 17.426], [-2.285, -0.458, 17.417], [-1.305, -2.411, 17.424], [-9.324, 0.136, 17.408], [-8.345, -1.82, 17.4], [-4.632, -0.256, 17.419], [-3.662, -2.217, 17.424], [-2.681, -4.174, 17.414], [-10.692, -1.624, 17.416], [-9.708, -3.579, 17.4], [-6.005, -2.013, 17.398], [-5.027, -3.972, 17.419], [-4.05, -5.935, 17.421], [-12.063, -3.387, 17.409], [-7.372, -3.778, 17.412], [-6.392, -5.733, 17.419], [-4.388, 2.143, 19.203], [-6.731, 2.335, 19.186], [-5.759, 0.38, 19.21], [-1.057, -0.014, 19.207], [-9.084, 2.53, 19.19], [-8.103, 0.574, 19.204], [-7.13, -1.381, 19.188], [-3.413, 0.185, 19.216], [-2.435, -1.776, 19.199], [-10.454, 0.764, 19.202], [-9.468, -1.188, 19.198], [-8.493, -3.141, 19.205], [-4.781, -1.58, 19.2], [-3.804, -3.537, 19.204], [-2.82, -5.496, 19.2], [-10.835, -2.952, 19.198], [-9.859, -4.905, 19.211], [-6.152, -3.342, 19.209], [-5.165, -5.297, 19.205], [-4.192, -7.255, 19.204], [-12.21, -4.71, 19.202], [-7.519, -5.098, 19.2], [-6.536, -7.06, 19.203], [-8.738, -5.539, 21.006], [-11.081, -5.343, 21.006], [-5.604, 1.701, 20.976], [-5.408, -7.696, 20.994], [-8.93, 3.848, 20.981], [-7.957, 1.894, 20.981], [-6.978, -0.062, 21.009], [-3.261, 1.502, 21.006], [-2.283, -0.456, 20.982], [-1.304, -2.412, 20.99], [-9.33, 0.133, 20.986], [-8.346, -1.819, 20.982], [-4.631, -0.262, 21.006], [-3.658, -2.215, 20.99], [-2.68, -4.173, 20.986], [-10.695, -1.626, 20.987], [-9.716, -3.585, 20.991], [-6.002, -2.018, 20.985], [-5.023, -3.973, 20.993], [-4.048, -5.932, 20.987], [-12.064, -3.39, 20.992], [-7.372, -3.779, 20.996], [-6.39, -5.73, 20.991], [-4.377, 2.137, 22.8], [-6.738, 2.323, 22.79], [-5.754, 0.378, 22.81], [-1.051, -0.016, 22.779], [-9.084, 2.519, 22.766], [-8.106, 0.561, 22.79], [-7.129, -1.388, 22.769], [-3.409, 0.18, 22.803], [-2.434, -1.782, 22.777], [-10.458, 0.758, 22.776], [-9.474, -1.197, 22.772], [-8.491, -3.151, 22.793], [-4.776, -1.58, 22.782], [-3.806, -3.536, 22.786], [-2.832, -5.499, 22.771], [-10.844, -2.963, 22.793], [-9.859, -4.915, 22.797], [-6.147, -3.341, 22.802], [-5.166, -5.296, 22.784], [-4.191, -7.257, 22.781], [-12.217, -4.716, 22.781], [-7.513, -5.098, 22.783], [-6.531, -7.065, 22.789]]}}, {"contact_face": "(0001)", "contact_strains_percent": [6.8, 0.5], "area_angstrom2": 81.0, "formula": "Be153Cd32Se22Te16", "electron_barrier_eV": -0.16, "hole_barrier_eV": 1.25, "interface_energy_J_per_m2": 1.61, "rough_electron_barriers_at_the_semiconductors_upper_and_lower_faces_from_the_field_in_its_middle_eV": [-0.31, 0.0], "depth_of_the_deepest_atom_whose_bonding_differs_from_the_bulks_angstrom": 4.6, "k_mesh": [4, 2, 1], "largest_force_eV_per_angstrom": 0.081, "relaxation_settled": true, "thickest_mixed_layer_angstrom": 0.0, "contact_atoms": 153, "contact_atoms_over_3.6_angstrom_from_the_semiconductors": 114, "structure_from_the_learned_potential": {"lattice_angstrom": [[4.5, 4.501, 0.0], [-9.0, 9.002, 0.0], [-1.577, -2.705, 43.083]], "species": ["Be", "Be", "Be", "Be", "Be", "Be", "Be", "Be", "Be", "Be", "Be", "Be", "Be", "Be", "Be", "Be", "Be", "Be", "Be", "Be", "Be", "Be", "Be", "Be", "Be", "Be", "Be", "Be", "Be", "Be", "Be", "Be", "Be", "Be", "Se", "Se", "Se", "Se", "Se", "Cd", "Cd", "Cd", "Cd", "Te", "Te", "Te", "Te", "Cd", "Cd", "Cd", "Cd", "Se", "Se", "Se", "Se", "Cd", "Cd", "Cd", "Cd", "Te", "Te", "Te", "Te", "Cd", "Cd", "Cd", "Cd", "Se", "Se", "Se", "Se", "Cd", "Cd", "Cd", "Cd", "Te", "Te", "Te", "Te", "Cd", "Cd", "Cd", "Cd", "Se", "Se", "Se", "Se", "Cd", "Cd", "Cd", "Cd", "Te", "Te", "Te", "Te", "Cd", "Cd", "Cd", "Cd", "Se", "Se", "Se", "Se", "Se", "Be", "Be", "Be", "Be", "Be", "Be", "Be", "Be", "Be", "Be", "Be", "Be", "Be", "Be", "Be", "Be", "Be", "Be", "Be", "Be", "Be", "Be", "Be", "Be", "Be", "Be", "Be", "Be", "Be", "Be", "Be", "Be", "Be", "Be", "Be", "Be", "Be", "Be", "Be", "Be", "Be", "Be", "Be", "Be", "Be", "Be", "Be", "Be", "Be", "Be", "Be", "Be", "Be", "Be", "Be", "Be", "Be", "Be", "Be", "Be", "Be", "Be", "Be", "Be", "Be", "Be", "Be", "Be", "Be", "Be", "Be", "Be", "Be", "Be", "Be", "Be", "Be", "Be", "Be", "Be", "Be", "Be", "Be", "Be", "Be", "Be", "Be", "Be", "Be", "Be", "Be", "Be", "Be", "Be", "Be", "Be", "Be", "Be", "Be", "Be", "Be", "Be", "Be", "Be", "Be", "Be", "Be", "Be", "Be", "Be", "Be", "Be", "Be", "Be", "Be", "Be", "Be", "Be", "Be"], "cartesian_positions_angstrom": [[-3.627, 10.031, -17.735], [-2.021, 4.201, -17.729], [1.696, 2.617, -17.714], [2.732, 4.72, -17.688], [-4.683, 7.899, -17.699], [-3.322, 6.063, -17.7], [-0.978, 6.32, -17.686], [0.13, 8.432, -17.676], [-5.717, 5.78, -17.682], [-0.718, 2.358, -17.669], [-7.072, 7.628, -17.664], [-2.278, 8.2, -17.671], [0.36, 4.43, -17.657], [-5.996, 9.756, -17.652], [1.426, 6.571, -17.644], [-8.361, 9.511, -17.635], [-4.918, 11.907, -17.63], [-4.577, 6.556, -15.994], [0.43, 3.048, -15.972], [-3.607, 8.605, -15.957], [-2.442, 10.753, -15.93], [-1.97, 2.843, -15.922], [-0.839, 4.946, -15.918], [0.145, 7.045, -15.918], [-4.88, 10.58, -15.913], [-2.172, 6.874, -15.914], [-1.087, 8.966, -15.908], [-3.247, 4.749, -15.903], [-5.906, 8.366, -15.896], [-0.602, 1.042, -15.886], [1.436, 5.222, -15.878], [-3.773, 12.665, -15.858], [2.776, 3.34, -15.852], [-7.254, 10.288, -15.854], [-3.624, 9.953, -14.254], [-0.964, 7.685, -14.158], [-1.96, 4.164, -14.152], [2.726, 4.844, -14.116], [-7.054, 8.744, -14.067], [-3.595, 6.654, -13.725], [1.263, 2.39, -13.568], [2.115, 6.734, -12.02], [-2.495, 11.366, -11.96], [-4.411, 6.726, -11.07], [0.16, 2.312, -10.99], [-5.01, 11.304, -10.973], [-0.361, 6.678, -10.938], [-4.472, 9.109, -9.326], [0.036, 8.889, -9.294], [-4.451, 13.452, -9.284], [0.069, 4.579, -9.193], [-2.25, 9.014, -7.845], [-6.725, 8.983, -7.823], [2.304, 4.517, -7.775], [-2.248, 4.489, -7.807], [-2.25, 6.751, -6.324], [-2.25, 11.252, -6.324], [-6.75, 11.252, -6.324], [2.25, 6.751, -6.324], [0.0, 6.751, -4.631], [-4.5, 6.751, -4.631], [-4.5, 11.252, -4.631], [0.0, 2.25, -4.631], [0.0, 9.002, -2.94], [-4.5, 9.002, -2.94], [0.0, 0.0, -2.94], [0.0, 4.501, -2.94], [-2.25, 9.002, -1.47], [-6.75, 9.002, -1.47], [2.25, 4.501, -1.47], [-2.25, 4.501, -1.47], [-2.25, 6.751, 0.0], [-2.25, 11.252, 0.0], [-6.75, 11.252, 0.0], [2.25, 6.751, 0.0], [0.0, 6.751, 1.693], [-4.5, 6.751, 1.693], [-4.5, 11.252, 1.693], [0.0, 2.25, 1.693], [0.0, 9.002, 3.384], [-4.5, 9.002, 3.384], [0.0, 0.0, 3.384], [0.0, 4.501, 3.384], [-2.25, 9.002, 4.854], [-6.75, 9.002, 4.854], [2.25, 4.501, 4.854], [-2.25, 4.501, 4.854], [-2.25, 6.751, 6.324], [-2.25, 11.252, 6.324], [-6.75, 11.252, 6.324], [2.25, 6.751, 6.324], [-0.05, 6.622, 8.123], [-4.503, 6.874, 7.918], [-4.456, 11.326, 8.064], [-0.007, 2.607, 8.07], [-4.368, 9.085, 9.698], [0.068, 9.056, 9.429], [-8.93, 9.27, 9.465], [-0.118, 5.285, 10.607], [2.438, 4.058, 11.171], [-6.642, 9.203, 11.154], [-2.498, 3.578, 11.183], [-2.916, 7.29, 11.231], [-6.185, 5.777, 11.25], [-1.62, 8.411, 12.729], [-6.489, 7.696, 12.792], [3.448, 5.018, 12.924], [0.969, 4.688, 12.901], [-1.265, 4.458, 12.892], [-5.344, 9.993, 12.919], [-3.157, 10.252, 12.94], [2.281, 2.778, 12.964], [-7.838, 9.734, 12.973], [-2.399, 2.287, 12.987], [-4.035, 8.126, 12.987], [-3.773, 4.078, 12.968], [-0.339, 6.474, 12.985], [-4.995, 5.991, 13.019], [-0.066, 2.538, 13.039], [-4.384, 12.061, 13.023], [-2.72, 6.178, 13.073], [-5.194, 7.333, 14.679], [-0.474, 7.855, 14.661], [-3.058, 11.563, 14.714], [-4.14, 9.44, 14.73], [-3.87, 5.44, 14.72], [-0.124, 3.895, 14.727], [0.102, -0.091, 14.722], [-5.483, 11.287, 14.727], [0.932, 6.034, 14.715], [1.188, 2.04, 14.75], [-1.202, 1.78, 14.748], [-1.452, 5.738, 14.734], [-6.516, 9.178, 14.753], [-1.793, 9.701, 14.742], [2.252, 4.164, 14.765], [-2.502, 3.63, 14.769], [-2.81, 7.595, 14.773], [3.364, 4.918, 16.523], [2.298, 2.803, 16.514], [-7.762, 9.679, 16.523], [-2.458, 2.273, 16.512], [0.982, 4.661, 16.515], [-0.08, 2.541, 16.533], [-3.798, 4.106, 16.507], [-0.346, 6.508, 16.516], [-1.399, 4.392, 16.514], [-5.127, 5.962, 16.507], [-1.684, 8.354, 16.497], [-2.736, 6.23, 16.512], [-6.443, 7.824, 16.491], [-3.0, 10.204, 16.518], [-4.067, 8.082, 16.506], [-4.326, 12.056, 16.511], [-5.396, 9.94, 16.521], [2.23, 4.146, 18.301], [1.175, 2.029, 18.297], [0.11, -0.088, 18.296], [0.909, 6.005, 18.289], [-0.153, 3.89, 18.295], [-1.216, 1.764, 18.296], [-0.428, 7.855, 18.28], [-1.484, 5.735, 18.29], [-2.536, 3.619, 18.296], [-1.753, 9.7, 18.294], [-2.808, 7.584, 18.295], [-3.865, 5.468, 18.287], [-3.068, 11.556, 18.289], [-4.13, 9.437, 18.289], [-5.194, 7.318, 18.278], [-5.456, 11.291, 18.294], [-6.513, 9.17, 18.301], [3.356, 4.913, 20.075], [2.298, 2.794, 20.075], [-7.763, 9.677, 20.074], [-2.467, 2.266, 20.07], [0.974, 4.648, 20.071], [-0.086, 2.53, 20.073], [-3.794, 4.117, 20.066], [-0.351, 6.501, 20.065], [-1.408, 4.384, 20.071], [-5.119, 5.968, 20.064], [-1.677, 8.351, 20.065], [-2.736, 6.233, 20.068], [-6.443, 7.821, 20.067], [-3.003, 10.203, 20.072], [-4.061, 8.086, 20.066], [-4.323, 12.058, 20.07], [-5.383, 9.94, 20.076], [2.222, 4.139, 21.852], [1.166, 2.023, 21.845], [0.111, -0.093, 21.847], [0.903, 5.995, 21.84], [-0.156, 3.877, 21.855], [-1.217, 1.76, 21.852], [-0.418, 7.85, 21.842], [-1.479, 5.733, 21.846], [-2.541, 3.614, 21.846], [-1.749, 9.705, 21.843], [-2.811, 7.582, 21.844], [-3.866, 5.467, 21.847], [-3.071, 11.553, 21.851], [-4.132, 9.434, 21.853], [-5.19, 7.319, 21.835], [-5.454, 11.29, 21.858], [-6.511, 9.173, 21.861], [3.349, 4.902, 23.616], [2.289, 2.786, 23.638], [-7.763, 9.678, 23.629], [-2.47, 2.259, 23.625], [0.968, 4.64, 23.628], [-0.09, 2.514, 23.629], [-3.792, 4.121, 23.624], [-0.351, 6.5, 23.622], [-1.406, 4.374, 23.624], [-5.123, 5.968, 23.62], [-1.679, 8.348, 23.592], [-2.723, 6.232, 23.626], [-6.45, 7.821, 23.623], [-3.007, 10.2, 23.635], [-4.061, 8.08, 23.625], [-4.322, 12.055, 23.627], [-5.382, 9.939, 23.646]]}, "structure_relaxed_in_r2scan": {"lattice_angstrom": [[4.5, 4.501, 0.0], [-9.0, 9.002, 0.0], [-1.59, -2.712, 43.046]], "species": ["Be", "Be", "Be", "Be", "Be", "Be", "Be", "Be", "Be", "Be", "Be", "Be", "Be", "Be", "Be", "Be", "Be", "Be", "Be", "Be", "Be", "Be", "Be", "Be", "Be", "Be", "Be", "Be", "Be", "Be", "Be", "Be", "Be", "Be", "Se", "Se", "Se", "Se", "Se", "Cd", "Cd", "Cd", "Cd", "Te", "Te", "Te", "Te", "Cd", "Cd", "Cd", "Cd", "Se", "Se", "Se", "Se", "Cd", "Cd", "Cd", "Cd", "Te", "Te", "Te", "Te", "Cd", "Cd", "Cd", "Cd", "Se", "Se", "Se", "Se", "Cd", "Cd", "Cd", "Cd", "Te", "Te", "Te", "Te", "Cd", "Cd", "Cd", "Cd", "Se", "Se", "Se", "Se", "Cd", "Cd", "Cd", "Cd", "Te", "Te", "Te", "Te", "Cd", "Cd", "Cd", "Cd", "Se", "Se", "Se", "Se", "Se", "Be", "Be", "Be", "Be", "Be", "Be", "Be", "Be", "Be", "Be", "Be", "Be", "Be", "Be", "Be", "Be", "Be", "Be", "Be", "Be", "Be", "Be", "Be", "Be", "Be", "Be", "Be", "Be", "Be", "Be", "Be", "Be", "Be", "Be", "Be", "Be", "Be", "Be", "Be", "Be", "Be", "Be", "Be", "Be", "Be", "Be", "Be", "Be", "Be", "Be", "Be", "Be", "Be", "Be", "Be", "Be", "Be", "Be", "Be", "Be", "Be", "Be", "Be", "Be", "Be", "Be", "Be", "Be", "Be", "Be", "Be", "Be", "Be", "Be", "Be", "Be", "Be", "Be", "Be", "Be", "Be", "Be", "Be", "Be", "Be", "Be", "Be", "Be", "Be", "Be", "Be", "Be", "Be", "Be", "Be", "Be", "Be", "Be", "Be", "Be", "Be", "Be", "Be", "Be", "Be", "Be", "Be", "Be", "Be", "Be", "Be", "Be", "Be", "Be", "Be", "Be", "Be", "Be", "Be"], "cartesian_positions_angstrom": [[-3.619, 10.048, -17.73], [-1.99, 4.217, -17.717], [1.712, 2.628, -17.704], [2.754, 4.728, -17.682], [-4.661, 7.905, -17.69], [-3.301, 6.094, -17.699], [-0.958, 6.356, -17.679], [0.135, 8.431, -17.666], [-5.681, 5.795, -17.688], [-0.711, 2.362, -17.667], [-7.061, 7.645, -17.642], [-2.248, 8.245, -17.658], [0.387, 4.447, -17.645], [-5.973, 9.751, -17.635], [1.45, 6.586, -17.638], [-8.344, 9.527, -17.616], [-4.897, 11.921, -17.611], [-4.564, 6.543, -15.998], [0.428, 3.029, -15.996], [-3.621, 8.622, -15.964], [-2.432, 10.712, -15.946], [-1.96, 2.856, -15.941], [-0.852, 4.944, -15.94], [0.158, 7.058, -15.936], [-4.854, 10.565, -15.915], [-2.156, 6.886, -15.944], [-1.039, 8.957, -15.89], [-3.232, 4.741, -15.922], [-5.913, 8.314, -15.872], [-0.598, 1.045, -15.895], [1.47, 5.234, -15.897], [-3.738, 12.66, -15.84], [2.796, 3.33, -15.882], [-7.252, 10.294, -15.856], [-3.628, 9.953, -14.237], [-0.972, 7.631, -14.15], [-1.947, 4.159, -14.14], [2.711, 4.808, -14.112], [-7.04, 8.759, -14.022], [-3.703, 6.637, -13.767], [1.097, 2.381, -13.627], [2.064, 6.738, -12.094], [-2.503, 11.372, -12.002], [-4.423, 6.716, -11.05], [0.104, 2.288, -10.975], [-5.002, 11.292, -10.933], [-0.374, 6.674, -10.893], [-4.461, 9.096, -9.318], [0.041, 8.891, -9.282], [-4.441, 13.444, -9.275], [0.076, 4.557, -9.187], [-2.244, 9.013, -7.81], [-6.717, 8.983, -7.794], [2.31, 4.514, -7.751], [-2.243, 4.489, -7.778], [-2.25, 6.751, -6.324], [-2.25, 11.252, -6.324], [-6.75, 11.252, -6.324], [2.25, 6.751, -6.324], [0.0, 6.751, -4.631], [-4.5, 6.751, -4.631], [-4.5, 11.252, -4.631], [0.0, 2.25, -4.631], [0.0, 9.002, -2.94], [-4.5, 9.002, -2.94], [0.0, 0.0, -2.94], [0.0, 4.501, -2.94], [-2.25, 9.002, -1.47], [-6.75, 9.002, -1.47], [2.25, 4.501, -1.47], [-2.25, 4.501, -1.47], [-2.25, 6.751, 0.0], [-2.25, 11.252, 0.0], [-6.75, 11.252, 0.0], [2.25, 6.751, 0.0], [0.0, 6.751, 1.693], [-4.5, 6.751, 1.693], [-4.5, 11.252, 1.693], [0.0, 2.25, 1.693], [0.0, 9.002, 3.384], [-4.5, 9.002, 3.384], [0.0, 0.0, 3.384], [0.0, 4.501, 3.384], [-2.25, 9.002, 4.854], [-6.75, 9.002, 4.854], [2.25, 4.501, 4.854], [-2.25, 4.501, 4.854], [-2.25, 6.751, 6.324], [-2.25, 11.252, 6.324], [-6.75, 11.252, 6.324], [2.25, 6.751, 6.324], [-0.051, 6.646, 8.115], [-4.506, 6.878, 7.899], [-4.463, 11.322, 8.04], [-0.002, 2.596, 8.042], [-4.364, 9.09, 9.709], [0.075, 9.086, 9.486], [-8.938, 9.27, 9.477], [-0.074, 5.381, 10.675], [2.476, 4.015, 11.136], [-6.673, 9.227, 11.149], [-2.501, 3.555, 11.149], [-2.96, 7.276, 11.22], [-6.232, 5.814, 11.218], [-1.652, 8.376, 12.79], [-6.485, 7.733, 12.84], [3.413, 4.993, 12.963], [0.97, 4.662, 12.943], [-1.294, 4.416, 12.924], [-5.355, 9.975, 12.964], [-3.148, 10.251, 12.952], [2.26, 2.78, 12.992], [-7.849, 9.72, 13.008], [-2.404, 2.289, 13.015], [-4.034, 8.112, 12.994], [-3.75, 4.072, 12.977], [-0.344, 6.438, 13.006], [-5.001, 5.965, 12.997], [-0.071, 2.516, 13.093], [-4.389, 12.06, 13.055], [-2.717, 6.173, 13.086], [-5.183, 7.332, 14.68], [-0.447, 7.857, 14.676], [-3.054, 11.578, 14.716], [-4.131, 9.443, 14.741], [-3.87, 5.441, 14.727], [-0.112, 3.894, 14.751], [0.093, -0.091, 14.746], [-5.471, 11.294, 14.74], [0.92, 6.032, 14.737], [1.175, 2.042, 14.773], [-1.191, 1.792, 14.777], [-1.446, 5.754, 14.743], [-6.505, 9.199, 14.759], [-1.783, 9.728, 14.733], [2.257, 4.178, 14.775], [-2.502, 3.647, 14.762], [-2.801, 7.596, 14.763], [3.371, 4.911, 16.524], [2.296, 2.783, 16.514], [-7.767, 9.664, 16.519], [-2.462, 2.261, 16.51], [0.977, 4.644, 16.515], [-0.079, 2.537, 16.544], [-3.801, 4.086, 16.495], [-0.35, 6.501, 16.513], [-1.391, 4.385, 16.513], [-5.112, 5.962, 16.502], [-1.676, 8.342, 16.492], [-2.732, 6.219, 16.506], [-6.436, 7.806, 16.489], [-2.995, 10.194, 16.511], [-4.061, 8.065, 16.499], [-4.324, 12.05, 16.506], [-5.382, 9.928, 16.52], [2.234, 4.157, 18.301], [1.172, 2.035, 18.293], [0.111, -0.084, 18.294], [0.91, 6.01, 18.282], [-0.146, 3.892, 18.295], [-1.202, 1.773, 18.298], [-0.419, 7.86, 18.274], [-1.473, 5.746, 18.285], [-2.529, 3.626, 18.291], [-1.74, 9.71, 18.289], [-2.798, 7.592, 18.291], [-3.86, 5.476, 18.276], [-3.064, 11.562, 18.281], [-4.122, 9.442, 18.279], [-5.182, 7.319, 18.269], [-5.446, 11.296, 18.289], [-6.5, 9.185, 18.301], [3.36, 4.902, 20.072], [2.3, 2.783, 20.064], [-7.762, 9.665, 20.067], [-2.469, 2.256, 20.062], [0.975, 4.639, 20.068], [-0.084, 2.516, 20.073], [-3.788, 4.108, 20.056], [-0.348, 6.491, 20.062], [-1.407, 4.376, 20.065], [-5.115, 5.96, 20.06], [-1.675, 8.343, 20.047], [-2.732, 6.226, 20.058], [-6.437, 7.81, 20.057], [-2.996, 10.191, 20.064], [-4.058, 8.072, 20.054], [-4.321, 12.047, 20.065], [-5.381, 9.93, 20.074], [2.234, 4.153, 21.847], [1.172, 2.029, 21.835], [0.116, -0.083, 21.836], [0.908, 6.004, 21.826], [-0.148, 3.886, 21.852], [-1.21, 1.762, 21.848], [-0.408, 7.862, 21.826], [-1.472, 5.742, 21.834], [-2.533, 3.627, 21.837], [-1.738, 9.713, 21.836], [-2.8, 7.595, 21.831], [-3.857, 5.48, 21.833], [-3.064, 11.558, 21.84], [-4.124, 9.441, 21.842], [-5.182, 7.326, 21.818], [-5.444, 11.295, 21.849], [-6.5, 9.178, 21.858], [3.351, 4.896, 23.611], [2.299, 2.78, 23.625], [-7.762, 9.666, 23.621], [-2.469, 2.256, 23.613], [0.973, 4.633, 23.612], [-0.084, 2.501, 23.622], [-3.784, 4.121, 23.602], [-0.352, 6.492, 23.611], [-1.399, 4.374, 23.614], [-5.119, 5.962, 23.61], [-1.67, 8.336, 23.573], [-2.713, 6.225, 23.615], [-6.45, 7.806, 23.617], [-3.001, 10.186, 23.62], [-4.054, 8.074, 23.606], [-4.323, 12.038, 23.621], [-5.376, 9.927, 23.637]]}}], "notes_on_the_results": {"notes": ["in cells 1 and 4 the two interfaces together are rich in the semiconductor's anions, as the search could choose among a face's endings and add atoms; a real contact with fewer to draw on could have another barrier", "at electron barriers under 0.14 eV the Fermi level is inside r²SCAN's own conduction band, whose electrons may hold the barrier up", "the search could add or remove atoms at the chemical potentials given, as if from a reservoir, and the interface energy includes what that gained; had the two crystals been their only source, with pure elements left over or the alloy's proportions shifted, the same cells would give 1.79 J/m², or less if those elements reacted in turn", "along (001) this ordered alloy is a stack of pure planes, and the search tried only three of each face's four endings, so which parent compound's layer meets the contact, and a surplus of up to a plane, may come from that limit or from only a slight preference"]}, "run_times": ["structure search with the learned potential PET-MAD, 5 runs (186 to 285 atoms): 1,235 to 1,871 s each on 16 vCPUs (AMD EPYC).", "r²SCAN relaxation in our DFT code, 4 runs (209 to 285 atoms): 164 to 975 s each on 16 vCPUs (AMD EPYC).", "r²SCAN single point in our DFT code (248 atoms): 1,683 s on 60 vCPUs (Intel Xeon).", "r²SCAN single point in our DFT code, 2 runs (209 to 223 atoms): 489 to 782 s each on 16 vCPUs (Intel Xeon).", "r²SCAN single point in our DFT code (285 atoms): 290 s on 60 vCPUs (Intel Xeon)."]}